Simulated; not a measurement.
{"material": "Mo in Co at 400 K", "family": "solutes at the grain boundaries of liners, plugs and other chip metals", "design": {"metal": "Co", "solute": "Mo", "kelvin": 400}, "subject": "A solute's segregation to high-angle grain boundaries of a metal", "method": "The DFT code: r²SCAN with PAW at 420 eV and Gaussian smearing of 0.2 eV, extrapolated to none, with spin where the host is Co, and a starting spin on solutes that may keep one. One solute lies in a crystal of 96 to 128 atoms, or at one of three high-angle boundaries in a periodic bicrystal of 80 to 112. The learned potential PET-OMat (or PET-MAD, for Ti, and for O and F in Co, Mo and W) picks up to four sites at each, and DFT relaxes them. The boundaries' widths, the harmonic vibrations and the thermal expansion come from such a potential. White and Coghlan's isotherm combines the sites. Each energy is corrected, from DFT's stress, for the strain that the cell would release if the grain could swell or the boundary widen. The boundary's stiffness is the potential's.", "check_against_measurements": {"summary": "No usable free energy of one solute was found measured in any of these metals, so the checks are on others. On fourteen pairs in Cu, Ni, Al, Pt and Nb, the change between two solutes was 0.28 eV off, against 0.46 for predicting no change, and on ten in Fe it was 0.55 against 0.35, mostly since P and S were 1.1 and 0.7 eV too strong, with nearly every large change in the right direction. The measured values were about 0.6 of ours, so the error grows with the strength. Four pairs in hcp metals were checked, which is too few for a verdict. Ca and Y in Mg (−0.37 and −0.25 eV) were near the −0.32 and −0.27 that we derived from single boundaries' profiles (Mouhib 2024, whose own value from the peak is about −0.16, and Robson 2016). Co and Cr in Zr were too strong by 1.2 and 0.5 eV, against tracer diffusion's −0.07 and 0 (Corvalán Moya 2007), and the cause is unchecked. In an as-grown Ru film, which needn't be at equilibrium, one impurity that segregates in our calculation wasn't enriched at the boundaries (Wang and co-workers). Nothing checks the deepest site or the added volume, and the clean boundaries' energies, which the reports print, failed a check against hot metals, by threefold in W and Mo.", "properties": {"free energy of segregation to the boundaries": {"bar": "unchecked", "least_change_taken_as_resolved": "0.7 eV"}}, "failed": {"a clean boundary's energy": "an error in a change of 0.60 in the logarithm, against a bar of 0.30 and 0.50 for predicting no change"}}, "limits": "Three ordered boundaries stand for a polycrystal's. The sites fill independently, so solutes neither attract nor repel one another, beyond their own images 5 to 10 Å away. Whether the solute would dissolve or precipitate isn't tested. A site is set aside if the boundary rebuilds around it and stays so without the solute. In the small cell one grain can slide about 1 Å towards a solute. Such sites are kept, and their number is rough. A solute with no preference comes out near −0.05 eV, since the sites that are counted can make several monolayers. The boundaries in Ti, hcp Co and Au include twins or other boundaries of low energy, since some that are more general rebuild in the potential. r²SCAN in the DFT code gives hcp Co a fault of −75 mJ/m², against a measured 27 (Korner 1983), and magnetises Pd, which is held nonmagnetic here. The causes are unchecked. A solute with spin starts from one state in each cell, and no lower one is sought. In test cells of non-magnetic metals, of which only Cu's had a grain boundary, other starts lowered none by more than 0.13 eV, except Co in Au (0.7 eV). At the twist boundaries of Ti and hcp Co, the k-mesh lacks some of the cell's symmetry along its long axis, which the DFT code may warn of. The effect wasn't measured.", "values": [{"property": "volume that one dissolved atom adds", "value": 4.617, "unit": "Å³"}, {"property": "free energy of segregation to the boundaries", "value": -0.4, "unit": "eV"}, {"property": "segregation energy at the deepest site that was calculated", "value": -0.824, "unit": "eV"}], "free_energy_of_segregation_eV_by_kelvin": {"400": -0.4, "500": -0.404, "600": -0.41, "700": -0.418, "800": -0.427, "900": -0.438}, "report": "Co is fcc here, with a = 3.514 Å and a bulk modulus of 210 GPa, and is ferromagnetic, with 1.95 µB an atom.\nIn the grain, Mo (in place of one Co, 12 neighbours at 2.54 Å and the next at 3.51) changes the volume by +4.62 Å³, or +43% of one Co atom's. The learned potential PET-OMat relaxed that cell, and r²SCAN relaxed it further.\nThe energy to move one Mo from the grain to each site, without vibrations, so that a negative one attracts it. The learned potential PET-OMat picked and first relaxed these sites, and r²SCAN in the DFT code relaxed them further wherever its forces asked for that. A site's number names a place in that clean boundary, and is the same for every solute in this metal. Its count can take in other sites that are nearly alike.\n  Σ5(210) tilt, clean 1.48 J/m² at 0 K:\n    -0.40 eV, counted as 7.2 sites/nm² (in place of one Co, 0.0 Å from site 3, 12 neighbours at 2.62–2.65 Å and the next at 3.45, -0.2 µB)\n    -0.40 eV, counted as 14.5 sites/nm² (in place of one Co, 0.4 Å from site 2, 12 neighbours at 2.47–2.92 Å and the next at 3.16)\n    -0.01 eV, counted as 14.5 sites/nm² (in place of one Co, 0.1 Å from site 4, 12 neighbours at 2.45–2.61 Å and the next at 3.31, -0.2 µB)\n  Σ5(310) tilt, clean 1.42 J/m² at 0 K:\n    -0.82 eV, counted as 5.1 sites/nm² (in place of one Co, 0.0 Å from site 2, 14 neighbours at 2.54–2.79 Å and the next at 3.49)\n    -0.22 eV, counted as 10.2 sites/nm² (in place of one Co, 0.2 Å from site 5, 12 neighbours at 2.41–2.87 Å and the next at 3.36)\n    -0.11 eV, counted as 10.2 sites/nm² (in place of one Co, 0.1 Å from site 4, 12 neighbours at 2.42–2.76 Å and the next at 3.33)\n  Σ5(100) twist, clean 1.22 J/m² at 0 K:\n    -0.39 eV, counted as 6.5 sites/nm² (in place of one Co, with the grains slid, 12 neighbours at 2.59–2.66 Å and the next at 3.38)\n    -0.18 eV, counted as 3.2 sites/nm² (in place of one Co, 0.3 Å from site 2, 12 neighbours at 2.42–2.98 Å and the next at 3.26)\n    -0.01 eV, counted as 19.4 sites/nm² (in place of one Co, 0.1 Å from site 6, with like sites only 2.45 Å apart, 12 neighbours at 2.45–2.60 Å and the next at 3.45)\n    +0.52 eV, counted as 6.5 sites/nm² (interstitial, with the grains slid, 13 neighbours at 2.43–2.83 Å and the next at 3.15)\nTo the three boundaries together, at 400 K and a quarter of a monolayer, the free energy of segregation is -0.40 eV. It would be -0.38 without the vibrations and thermal expansion, which are the learned potential's, on the structures that it relaxed.", "cells": [{"cell": "clean grain", "dft_version": "0.2.0", "k_mesh": [6, 6, 6], "energy_eV": -554207.6411889852, "stress_GPa": [[0.1289, 0.0, -0.0], [0.0, 0.1289, 0.0], [-0.0, 0.0, 0.1289]], "total_site_moment_bohr_magnetons": 210.28, "start_made_by": "the ideal lattice", "start_angstrom": {"symbols": ["Co", "Co", "Co", "Co", "Co", "Co", "Co", "Co", "Co", "Co", "Co", "Co", "Co", "Co", "Co", "Co", "Co", "Co", "Co", "Co", "Co", "Co", "Co", "Co", "Co", "Co", "Co", "Co", "Co", "Co", "Co", "Co", "Co", "Co", "Co", "Co", "Co", "Co", "Co", "Co", "Co", "Co", "Co", "Co", "Co", "Co", "Co", "Co", "Co", "Co", "Co", "Co", "Co", "Co", "Co", "Co", "Co", "Co", "Co", "Co", "Co", "Co", "Co", "Co", "Co", "Co", "Co", "Co", "Co", "Co", "Co", "Co", "Co", "Co", "Co", "Co", "Co", "Co", "Co", "Co", "Co", "Co", "Co", "Co", "Co", "Co", "Co", "Co", "Co", "Co", "Co", "Co", "Co", "Co", "Co", "Co", "Co", "Co", "Co", "Co", "Co", "Co", "Co", "Co", "Co", "Co", "Co", "Co"], "cell": [[10.5414, 0.0, 0.0], [0.0, 10.5414, 0.0], [0.0, 0.0, 10.5414]], "positions": [[0.0, 0.0, 0.0], [0.0, 1.7569, 1.7569], [1.7569, 0.0, 1.7569], [1.7569, 1.7569, 0.0], [0.0, 0.0, 3.5138], [0.0, 1.7569, 5.2707], [1.7569, 0.0, 5.2707], [1.7569, 1.7569, 3.5138], [0.0, 0.0, 7.0276], [0.0, 1.7569, 8.7845], [1.7569, 0.0, 8.7845], [1.7569, 1.7569, 7.0276], [0.0, 3.5138, 0.0], [0.0, 5.2707, 1.7569], [1.7569, 3.5138, 1.7569], [1.7569, 5.2707, 0.0], [0.0, 3.5138, 3.5138], [0.0, 5.2707, 5.2707], [1.7569, 3.5138, 5.2707], [1.7569, 5.2707, 3.5138], [0.0, 3.5138, 7.0276], [0.0, 5.2707, 8.7845], [1.7569, 3.5138, 8.7845], [1.7569, 5.2707, 7.0276], [0.0, 7.0276, 0.0], [0.0, 8.7845, 1.7569], [1.7569, 7.0276, 1.7569], [1.7569, 8.7845, 0.0], [0.0, 7.0276, 3.5138], [0.0, 8.7845, 5.2707], [1.7569, 7.0276, 5.2707], [1.7569, 8.7845, 3.5138], [0.0, 7.0276, 7.0276], [0.0, 8.7845, 8.7845], [1.7569, 7.0276, 8.7845], [1.7569, 8.7845, 7.0276], [3.5138, 0.0, 0.0], [3.5138, 1.7569, 1.7569], [5.2707, 0.0, 1.7569], [5.2707, 1.7569, 0.0], [3.5138, 0.0, 3.5138], [3.5138, 1.7569, 5.2707], [5.2707, 0.0, 5.2707], [5.2707, 1.7569, 3.5138], [3.5138, 0.0, 7.0276], [3.5138, 1.7569, 8.7845], [5.2707, 0.0, 8.7845], [5.2707, 1.7569, 7.0276], [3.5138, 3.5138, 0.0], [3.5138, 5.2707, 1.7569], [5.2707, 3.5138, 1.7569], [5.2707, 5.2707, 0.0], [3.5138, 3.5138, 3.5138], [3.5138, 5.2707, 5.2707], [5.2707, 3.5138, 5.2707], [5.2707, 5.2707, 3.5138], [3.5138, 3.5138, 7.0276], [3.5138, 5.2707, 8.7845], [5.2707, 3.5138, 8.7845], [5.2707, 5.2707, 7.0276], [3.5138, 7.0276, 0.0], [3.5138, 8.7845, 1.7569], [5.2707, 7.0276, 1.7569], [5.2707, 8.7845, 0.0], [3.5138, 7.0276, 3.5138], [3.5138, 8.7845, 5.2707], [5.2707, 7.0276, 5.2707], [5.2707, 8.7845, 3.5138], [3.5138, 7.0276, 7.0276], [3.5138, 8.7845, 8.7845], [5.2707, 7.0276, 8.7845], [5.2707, 8.7845, 7.0276], [7.0276, 0.0, 0.0], [7.0276, 1.7569, 1.7569], [8.7845, 0.0, 1.7569], [8.7845, 1.7569, 0.0], [7.0276, 0.0, 3.5138], [7.0276, 1.7569, 5.2707], [8.7845, 0.0, 5.2707], [8.7845, 1.7569, 3.5138], [7.0276, 0.0, 7.0276], [7.0276, 1.7569, 8.7845], [8.7845, 0.0, 8.7845], [8.7845, 1.7569, 7.0276], [7.0276, 3.5138, 0.0], [7.0276, 5.2707, 1.7569], [8.7845, 3.5138, 1.7569], [8.7845, 5.2707, 0.0], [7.0276, 3.5138, 3.5138], [7.0276, 5.2707, 5.2707], [8.7845, 3.5138, 5.2707], [8.7845, 5.2707, 3.5138], [7.0276, 3.5138, 7.0276], [7.0276, 5.2707, 8.7845], [8.7845, 3.5138, 8.7845], [8.7845, 5.2707, 7.0276], [7.0276, 7.0276, 0.0], [7.0276, 8.7845, 1.7569], [8.7845, 7.0276, 1.7569], [8.7845, 8.7845, 0.0], [7.0276, 7.0276, 3.5138], [7.0276, 8.7845, 5.2707], [8.7845, 7.0276, 5.2707], [8.7845, 8.7845, 3.5138], [7.0276, 7.0276, 7.0276], [7.0276, 8.7845, 8.7845], [8.7845, 7.0276, 8.7845], [8.7845, 8.7845, 7.0276]]}, "relaxed_by_dft_angstrom": {"symbols": ["Co", "Co", "Co", "Co", "Co", "Co", "Co", "Co", "Co", "Co", "Co", "Co", "Co", "Co", "Co", "Co", "Co", "Co", "Co", "Co", "Co", "Co", "Co", "Co", "Co", "Co", "Co", "Co", "Co", "Co", "Co", "Co", "Co", "Co", "Co", "Co", "Co", "Co", "Co", "Co", "Co", "Co", "Co", "Co", "Co", "Co", "Co", "Co", "Co", "Co", "Co", "Co", "Co", "Co", "Co", "Co", "Co", "Co", "Co", "Co", "Co", "Co", "Co", "Co", "Co", "Co", "Co", "Co", "Co", "Co", "Co", "Co", "Co", "Co", "Co", "Co", "Co", "Co", "Co", "Co", "Co", "Co", "Co", "Co", "Co", "Co", "Co", "Co", "Co", "Co", "Co", "Co", "Co", "Co", "Co", "Co", "Co", "Co", "Co", "Co", "Co", "Co", "Co", "Co", "Co", "Co", "Co", "Co"], "cell": [[10.5414, 0.0, 0.0], [0.0, 10.5414, 0.0], [0.0, 0.0, 10.5414]], "positions": [[0.0, 0.0, 0.0], [0.0, 1.7569, 1.7569], [1.7569, 0.0, 1.7569], [1.7569, 1.7569, 0.0], [0.0, 0.0, 3.5138], [0.0, 1.7569, 5.2707], [1.7569, 0.0, 5.2707], [1.7569, 1.7569, 3.5138], [0.0, 0.0, 7.0276], [0.0, 1.7569, 8.7845], [1.7569, 0.0, 8.7845], [1.7569, 1.7569, 7.0276], [0.0, 3.5138, 0.0], [0.0, 5.2707, 1.7569], [1.7569, 3.5138, 1.7569], [1.7569, 5.2707, 0.0], [0.0, 3.5138, 3.5138], [0.0, 5.2707, 5.2707], [1.7569, 3.5138, 5.2707], [1.7569, 5.2707, 3.5138], [0.0, 3.5138, 7.0276], [0.0, 5.2707, 8.7845], [1.7569, 3.5138, 8.7845], [1.7569, 5.2707, 7.0276], [0.0, 7.0276, 0.0], [0.0, 8.7845, 1.7569], [1.7569, 7.0276, 1.7569], [1.7569, 8.7845, 0.0], [0.0, 7.0276, 3.5138], [0.0, 8.7845, 5.2707], [1.7569, 7.0276, 5.2707], [1.7569, 8.7845, 3.5138], [0.0, 7.0276, 7.0276], [0.0, 8.7845, 8.7845], [1.7569, 7.0276, 8.7845], [1.7569, 8.7845, 7.0276], [3.5138, 0.0, 0.0], [3.5138, 1.7569, 1.7569], [5.2707, 0.0, 1.7569], [5.2707, 1.7569, 0.0], [3.5138, 0.0, 3.5138], [3.5138, 1.7569, 5.2707], [5.2707, 0.0, 5.2707], [5.2707, 1.7569, 3.5138], [3.5138, 0.0, 7.0276], [3.5138, 1.7569, 8.7845], [5.2707, 0.0, 8.7845], [5.2707, 1.7569, 7.0276], [3.5138, 3.5138, 0.0], [3.5138, 5.2707, 1.7569], [5.2707, 3.5138, 1.7569], [5.2707, 5.2707, 0.0], [3.5138, 3.5138, 3.5138], [3.5138, 5.2707, 5.2707], [5.2707, 3.5138, 5.2707], [5.2707, 5.2707, 3.5138], [3.5138, 3.5138, 7.0276], [3.5138, 5.2707, 8.7845], [5.2707, 3.5138, 8.7845], [5.2707, 5.2707, 7.0276], [3.5138, 7.0276, 0.0], [3.5138, 8.7845, 1.7569], [5.2707, 7.0276, 1.7569], [5.2707, 8.7845, 0.0], [3.5138, 7.0276, 3.5138], [3.5138, 8.7845, 5.2707], [5.2707, 7.0276, 5.2707], [5.2707, 8.7845, 3.5138], [3.5138, 7.0276, 7.0276], [3.5138, 8.7845, 8.7845], [5.2707, 7.0276, 8.7845], [5.2707, 8.7845, 7.0276], [7.0276, 0.0, 0.0], [7.0276, 1.7569, 1.7569], [8.7845, 0.0, 1.7569], [8.7845, 1.7569, 0.0], [7.0276, 0.0, 3.5138], [7.0276, 1.7569, 5.2707], [8.7845, 0.0, 5.2707], [8.7845, 1.7569, 3.5138], [7.0276, 0.0, 7.0276], [7.0276, 1.7569, 8.7845], [8.7845, 0.0, 8.7845], [8.7845, 1.7569, 7.0276], [7.0276, 3.5138, 0.0], [7.0276, 5.2707, 1.7569], [8.7845, 3.5138, 1.7569], [8.7845, 5.2707, 0.0], [7.0276, 3.5138, 3.5138], [7.0276, 5.2707, 5.2707], [8.7845, 3.5138, 5.2707], [8.7845, 5.2707, 3.5138], [7.0276, 3.5138, 7.0276], [7.0276, 5.2707, 8.7845], [8.7845, 3.5138, 8.7845], [8.7845, 5.2707, 7.0276], [7.0276, 7.0276, 0.0], [7.0276, 8.7845, 1.7569], [8.7845, 7.0276, 1.7569], [8.7845, 8.7845, 0.0], [7.0276, 7.0276, 3.5138], [7.0276, 8.7845, 5.2707], [8.7845, 7.0276, 5.2707], [8.7845, 8.7845, 3.5138], [7.0276, 7.0276, 7.0276], [7.0276, 8.7845, 8.7845], [8.7845, 7.0276, 8.7845], [8.7845, 8.7845, 7.0276]]}}, {"cell": "grain with one Mo", "site": "in place of one Co, 12 neighbours at 2.54 Å and the next at 3.51", "energy_from_the_grain_eV": 0.0, "dft_version": "0.2.0", "k_mesh": [6, 6, 6], "energy_eV": -554042.477376197, "stress_GPa": [[-0.6984, 0.0, -0.0], [0.0, -0.6984, -0.0], [-0.0, -0.0, -0.6984]], "total_site_moment_bohr_magnetons": 206.76, "start_made_by": "relaxation in the learned potential PET-OMat", "start_angstrom": {"symbols": ["Mo", "Co", "Co", "Co", "Co", "Co", "Co", "Co", "Co", "Co", "Co", "Co", "Co", "Co", "Co", "Co", "Co", "Co", "Co", "Co", "Co", "Co", "Co", "Co", "Co", "Co", "Co", "Co", "Co", "Co", "Co", "Co", "Co", "Co", "Co", "Co", "Co", "Co", "Co", "Co", "Co", "Co", "Co", "Co", "Co", "Co", "Co", "Co", "Co", "Co", "Co", "Co", "Co", "Co", "Co", "Co", "Co", "Co", "Co", "Co", "Co", "Co", "Co", "Co", "Co", "Co", "Co", "Co", "Co", "Co", "Co", "Co", "Co", "Co", "Co", "Co", "Co", "Co", "Co", "Co", "Co", "Co", "Co", "Co", "Co", "Co", "Co", "Co", "Co", "Co", "Co", "Co", "Co", "Co", "Co", "Co", "Co", "Co", "Co", "Co", "Co", "Co", "Co", "Co", "Co", "Co", "Co", "Co"], "cell": [[10.5414, 0.0, 0.0], [0.0, 10.5414, 0.0], [0.0, 0.0, 10.5414]], "positions": [[0.001141, 0.002503, 0.005775], [0.001141, 1.791278, 1.79455], [1.789916, 0.002503, 1.79455], [1.789916, 1.791278, 0.005775], [0.001141, 0.002503, 3.50768], [0.001141, 1.759213, 5.276475], [1.757851, 0.002503, 5.276475], [1.762638, 1.763999, 3.523753], [0.001141, 0.002503, 7.04527], [0.001141, 1.791278, 8.758401], [1.789916, 0.002503, 8.758401], [1.762638, 1.763999, 7.029197], [0.001141, 3.504408, 0.005775], [0.001141, 5.273203, 1.762485], [1.762638, 3.520481, 1.767271], [1.757851, 5.273203, 0.005775], [0.001141, 3.526077, 3.529349], [0.001141, 5.273203, 5.276475], [1.761016, 3.519544, 5.276475], [1.761016, 5.273203, 3.522816], [0.001141, 3.526077, 7.023601], [0.001141, 5.273203, 8.790465], [1.762638, 3.520481, 8.785679], [1.761016, 5.273203, 7.030134], [0.001141, 7.041998, 0.005775], [0.001141, 8.755129, 1.79455], [1.762638, 7.025925, 1.767271], [1.789916, 8.755129, 0.005775], [0.001141, 7.020329, 3.529349], [0.001141, 8.787193, 5.276475], [1.761016, 7.026862, 5.276475], [1.762638, 8.782407, 3.523753], [0.001141, 7.020329, 7.023601], [0.001141, 8.755129, 8.758401], [1.762638, 7.025925, 8.785679], [1.762638, 8.782407, 7.029197], [3.503046, 0.002503, 0.005775], [3.519119, 1.763999, 1.767271], [5.271841, 0.002503, 1.762485], [5.271841, 1.759213, 0.005775], [3.524715, 0.002503, 3.529349], [3.518182, 1.762378, 5.276475], [5.271841, 0.002503, 5.276475], [5.271841, 1.762378, 3.522816], [3.524715, 0.002503, 7.023601], [3.519119, 1.763999, 8.785679], [5.271841, 0.002503, 8.790465], [5.271841, 1.762378, 7.030134], [3.524715, 3.526077, 0.005775], [3.518182, 5.273203, 1.76565], [5.271841, 3.519544, 1.76565], [5.271841, 5.273203, 0.005775], [3.517273, 3.518635, 3.521907], [3.516751, 5.273203, 5.276475], [5.271841, 3.518112, 5.276475], [5.271841, 5.273203, 3.521384], [3.517273, 3.518635, 7.031043], [3.518182, 5.273203, 8.7873], [5.271841, 3.519544, 8.7873], [5.271841, 5.273203, 7.031566], [3.524715, 7.020329, 0.005775], [3.519119, 8.782407, 1.767271], [5.271841, 7.026862, 1.76565], [5.271841, 8.787193, 0.005775], [3.517273, 7.027771, 3.521907], [3.518182, 8.784028, 5.276475], [5.271841, 7.028294, 5.276475], [5.271841, 8.784028, 3.522816], [3.517273, 7.027771, 7.031043], [3.519119, 8.782407, 8.785679], [5.271841, 7.026862, 8.7873], [5.271841, 8.784028, 7.030134], [7.040636, 0.002503, 0.005775], [7.024563, 1.763999, 1.767271], [8.753767, 0.002503, 1.79455], [8.753767, 1.791278, 0.005775], [7.018967, 0.002503, 3.529349], [7.0255, 1.762378, 5.276475], [8.785832, 0.002503, 5.276475], [8.781045, 1.763999, 3.523753], [7.018967, 0.002503, 7.023601], [7.024563, 1.763999, 8.785679], [8.753767, 0.002503, 8.758401], [8.781045, 1.763999, 7.029197], [7.018967, 3.526077, 0.005775], [7.0255, 5.273203, 1.76565], [8.781045, 3.520481, 1.767271], [8.785832, 5.273203, 0.005775], [7.02641, 3.518635, 3.521907], [7.026932, 5.273203, 5.276475], [8.782666, 3.519544, 5.276475], [8.782666, 5.273203, 3.522816], [7.02641, 3.518635, 7.031043], [7.0255, 5.273203, 8.7873], [8.781045, 3.520481, 8.785679], [8.782666, 5.273203, 7.030134], [7.018967, 7.020329, 0.005775], [7.024563, 8.782407, 1.767271], [8.781045, 7.025925, 1.767271], [8.753767, 8.755129, 0.005775], [7.02641, 7.027771, 3.521907], [7.0255, 8.784028, 5.276475], [8.782666, 7.026862, 5.276475], [8.781045, 8.782407, 3.523753], [7.02641, 7.027771, 7.031043], [7.024563, 8.782407, 8.785679], [8.781045, 7.025925, 8.785679], [8.781045, 8.782407, 7.029197]]}, "relaxed_by_dft_angstrom": {"symbols": ["Mo", "Co", "Co", "Co", "Co", "Co", "Co", "Co", "Co", "Co", "Co", "Co", "Co", "Co", "Co", "Co", "Co", "Co", "Co", "Co", "Co", "Co", "Co", "Co", "Co", "Co", "Co", "Co", "Co", "Co", "Co", "Co", "Co", "Co", "Co", "Co", "Co", "Co", "Co", "Co", "Co", "Co", "Co", "Co", "Co", "Co", "Co", "Co", "Co", "Co", "Co", "Co", "Co", "Co", "Co", "Co", "Co", "Co", "Co", "Co", "Co", "Co", "Co", "Co", "Co", "Co", "Co", "Co", "Co", "Co", "Co", "Co", "Co", "Co", "Co", "Co", "Co", "Co", "Co", "Co", "Co", "Co", "Co", "Co", "Co", "Co", "Co", "Co", "Co", "Co", "Co", "Co", "Co", "Co", "Co", "Co", "Co", "Co", "Co", "Co", "Co", "Co", "Co", "Co", "Co", "Co", "Co", "Co"], "cell": [[10.5414, 0.0, 0.0], [0.0, 10.5414, 0.0], [0.0, 0.0, 10.5414]], "positions": [[0.001141, 0.002503, 0.005775], [0.001141, 1.799559, 1.802831], [1.798197, 0.002503, 1.802831], [1.798197, 1.799559, 0.005775], [0.001141, 0.002503, 3.511965], [0.001141, 1.758948, 5.276475], [1.757586, 0.002503, 5.276475], [1.764008, 1.76537, 3.523754], [0.001141, 0.002503, 7.040985], [0.001141, 1.799559, 8.750119], [1.798197, 0.002503, 8.750119], [1.764008, 1.76537, 7.029196], [0.001141, 3.508693, 0.005775], [0.001141, 5.273203, 1.76222], [1.764008, 3.520482, 1.768642], [1.757586, 5.273203, 0.005775], [0.001141, 3.528303, 3.531575], [0.001141, 5.273203, 5.276475], [1.76135, 3.521569, 5.276475], [1.76135, 5.273203, 3.524841], [0.001141, 3.528303, 7.021375], [0.001141, 5.273203, 8.79073], [1.764008, 3.520482, 8.784309], [1.76135, 5.273203, 7.028109], [0.001141, 7.037713, 0.005775], [0.001141, 8.746847, 1.802831], [1.764008, 7.025924, 1.768642], [1.798197, 8.746847, 0.005775], [0.001141, 7.018103, 3.531575], [0.001141, 8.787458, 5.276475], [1.76135, 7.024837, 5.276475], [1.764008, 8.781037, 3.523754], [0.001141, 7.018103, 7.021375], [0.001141, 8.746847, 8.750119], [1.764008, 7.025924, 8.784309], [1.764008, 8.781037, 7.029196], [3.507331, 0.002503, 0.005775], [3.51912, 1.76537, 1.768642], [5.271841, 0.002503, 1.76222], [5.271841, 1.758948, 0.005775], [3.526942, 0.002503, 3.531575], [3.520207, 1.762712, 5.276475], [5.271841, 0.002503, 5.276475], [5.271841, 1.762712, 3.524841], [3.526942, 0.002503, 7.021375], [3.51912, 1.76537, 8.784309], [5.271841, 0.002503, 8.79073], [5.271841, 1.762712, 7.028109], [3.526942, 3.528303, 0.005775], [3.520207, 5.273203, 1.765984], [5.271841, 3.521569, 1.765984], [5.271841, 5.273203, 0.005775], [3.518702, 3.520064, 3.523336], [3.517441, 5.273203, 5.276475], [5.271841, 3.518803, 5.276475], [5.271841, 5.273203, 3.522075], [3.518702, 3.520064, 7.029614], [3.520207, 5.273203, 8.786966], [5.271841, 3.521569, 8.786966], [5.271841, 5.273203, 7.030875], [3.526942, 7.018103, 0.005775], [3.51912, 8.781037, 1.768642], [5.271841, 7.024837, 1.765984], [5.271841, 8.787458, 0.005775], [3.518702, 7.026342, 3.523336], [3.520207, 8.783694, 5.276475], [5.271841, 7.027603, 5.276475], [5.271841, 8.783694, 3.524841], [3.518702, 7.026342, 7.029614], [3.51912, 8.781037, 8.784309], [5.271841, 7.024837, 8.786966], [5.271841, 8.783694, 7.028109], [7.036351, 0.002503, 0.005775], [7.024562, 1.76537, 1.768642], [8.745485, 0.002503, 1.802831], [8.745485, 1.799559, 0.005775], [7.016741, 0.002503, 3.531575], [7.023475, 1.762712, 5.276475], [8.786096, 0.002503, 5.276475], [8.779675, 1.76537, 3.523754], [7.016741, 0.002503, 7.021375], [7.024562, 1.76537, 8.784309], [8.745485, 0.002503, 8.750119], [8.779675, 1.76537, 7.029196], [7.016741, 3.528303, 0.005775], [7.023475, 5.273203, 1.765984], [8.779675, 3.520482, 1.768642], [8.786096, 5.273203, 0.005775], [7.024981, 3.520064, 3.523336], [7.026241, 5.273203, 5.276475], [8.782332, 3.521569, 5.276475], [8.782332, 5.273203, 3.524841], [7.024981, 3.520064, 7.029614], [7.023475, 5.273203, 8.786966], [8.779675, 3.520482, 8.784309], [8.782332, 5.273203, 7.028109], [7.016741, 7.018103, 0.005775], [7.024562, 8.781037, 1.768642], [8.779675, 7.025924, 1.768642], [8.745485, 8.746847, 0.005775], [7.024981, 7.026342, 3.523336], [7.023475, 8.783694, 5.276475], [8.782332, 7.024837, 5.276475], [8.779675, 8.781037, 3.523754], [7.024981, 7.026342, 7.029614], [7.024562, 8.781037, 8.784309], [8.779675, 7.025924, 8.784309], [8.779675, 8.781037, 7.029196]]}}, {"cell": "clean Σ5(210) tilt boundary", "dft_version": "0.2.0", "k_mesh": [5, 4, 2], "energy_eV": -451566.4246210194, "stress_GPa": [[1.6314, -0.0106, 0.0351], [-0.0106, 3.216, 0.0229], [0.0351, 0.0229, 0.1059]], "total_site_moment_bohr_magnetons": 171.86, "start_made_by": "relaxation in the learned potential PET-OMat", "start_angstrom": {"symbols": ["Co", "Co", "Co", "Co", "Co", "Co", "Co", "Co", "Co", "Co", "Co", "Co", "Co", "Co", "Co", "Co", "Co", "Co", "Co", "Co", "Co", "Co", "Co", "Co", "Co", "Co", "Co", "Co", "Co", "Co", "Co", "Co", "Co", "Co", "Co", "Co", "Co", "Co", "Co", "Co", "Co", "Co", "Co", "Co", "Co", "Co", "Co", "Co", "Co", "Co", "Co", "Co", "Co", "Co", "Co", "Co", "Co", "Co", "Co", "Co", "Co", "Co", "Co", "Co", "Co", "Co", "Co", "Co", "Co", "Co", "Co", "Co", "Co", "Co", "Co", "Co", "Co", "Co", "Co", "Co", "Co", "Co", "Co", "Co", "Co", "Co", "Co", "Co"], "cell": [[7.0276, 0.0, 0.0], [0.0, 7.857096, -0.0], [-1.7569, -0.78571, 17.805987]], "positions": [[1.753147, 3.133728, 14.070207], [3.510207, 4.693011, 14.590036], [1.753363, 6.259583, 15.442981], [1.753302, 3.944539, 16.295298], [3.510115, 5.486709, 17.005949], [5.267083, -0.78548, 17.817278], [1.753352, 1.585137, 0.82262], [3.510165, 3.127307, 1.533271], [3.510104, 0.812263, 2.385587], [1.75326, 2.378835, 3.238532], [3.510319, 3.938118, 3.758361], [1.752694, 5.520577, 12.975297], [1.753119, 3.137698, 11.877654], [3.509909, 4.696283, 11.354159], [3.509965, 2.325697, 10.513047], [1.753144, 3.947771, 9.649158], [1.753283, 1.571649, 8.914284], [3.510322, 3.124075, 8.17941], [1.753502, 4.74615, 7.315522], [1.753558, 2.375563, 6.474409], [3.510348, 3.934149, 5.950914], [3.510773, 1.551269, 4.853271], [3.510047, 7.062276, 14.070207], [5.267107, 0.764463, 14.590036], [3.510263, 2.331036, 15.442981], [3.510202, 0.015991, 16.295298], [5.267015, 1.558161, 17.005949], [-0.003617, 3.143068, 17.817278], [3.510252, 5.513685, 0.82262], [5.267065, 7.055855, 1.533271], [5.267004, 4.740811, 2.385587], [3.51016, 6.307383, 3.238532], [5.267219, 0.00957, 3.758361], [3.509594, 1.59203, 12.975297], [3.510019, 7.066245, 11.877654], [5.266809, 0.767735, 11.354159], [5.266865, 6.254244, 10.513047], [3.510044, 0.019223, 9.649158], [3.510183, 5.500197, 8.914284], [5.267222, 7.052623, 8.17941], [3.510402, 0.817602, 7.315522], [3.510458, 6.304111, 6.474409], [5.267248, 0.005601, 5.950914], [5.267673, 5.479817, 4.853271], [5.266947, 3.133728, 14.070207], [-0.003593, 4.693011, 14.590036], [5.267163, 6.259583, 15.442981], [5.267102, 3.944539, 16.295298], [-0.003685, 5.486709, 17.005949], [1.753283, -0.78548, 17.817278], [5.267152, 1.585137, 0.82262], [-0.003635, 3.127307, 1.533271], [-0.003696, 0.812263, 2.385587], [5.26706, 2.378835, 3.238532], [-0.003481, 3.938118, 3.758361], [5.266494, 5.520577, 12.975297], [5.266919, 3.137698, 11.877654], [-0.003891, 4.696283, 11.354159], [-0.003835, 2.325697, 10.513047], [5.266944, 3.947771, 9.649158], [5.267083, 1.571649, 8.914284], [-0.003478, 3.124075, 8.17941], [5.267302, 4.74615, 7.315522], [5.267358, 2.375563, 6.474409], [-0.003452, 3.934149, 5.950914], [-0.003027, 1.551269, 4.853271], [-0.003753, 7.062276, 14.070207], [1.753307, 0.764463, 14.590036], [-0.003537, 2.331036, 15.442981], [-0.003598, 0.015991, 16.295298], [1.753215, 1.558161, 17.005949], [3.510183, 3.143068, 17.817278], [-0.003548, 5.513685, 0.82262], [1.753265, 7.055855, 1.533271], [1.753204, 4.740811, 2.385587], [-0.00364, 6.307383, 3.238532], [1.753419, 0.00957, 3.758361], [-0.004206, 1.59203, 12.975297], [-0.003781, 7.066245, 11.877654], [1.753009, 0.767735, 11.354159], [1.753065, 6.254244, 10.513047], [-0.003756, 0.019223, 9.649158], [-0.003617, 5.500197, 8.914284], [1.753422, 7.052623, 8.17941], [-0.003398, 0.817602, 7.315522], [-0.003342, 6.304111, 6.474409], [1.753448, 0.005601, 5.950914], [1.753873, 5.479817, 4.853271]]}, "relaxed_by_dft_angstrom": {"symbols": ["Co", "Co", "Co", "Co", "Co", "Co", "Co", "Co", "Co", "Co", "Co", "Co", "Co", "Co", "Co", "Co", "Co", "Co", "Co", "Co", "Co", "Co", "Co", "Co", "Co", "Co", "Co", "Co", "Co", "Co", "Co", "Co", "Co", "Co", "Co", "Co", "Co", "Co", "Co", "Co", "Co", "Co", "Co", "Co", "Co", "Co", "Co", "Co", "Co", "Co", "Co", "Co", "Co", "Co", "Co", "Co", "Co", "Co", "Co", "Co", "Co", "Co", "Co", "Co", "Co", "Co", "Co", "Co", "Co", "Co", "Co", "Co", "Co", "Co", "Co", "Co", "Co", "Co", "Co", "Co", "Co", "Co", "Co", "Co", "Co", "Co", "Co", "Co"], "cell": [[7.0276, 0.0, 0.0], [0.0, 7.857096, 0.0], [-1.7569, -0.78571, 17.805987]], "positions": [[1.753403, 3.126752, 14.063715], [3.510309, 4.68473, 14.605615], [1.753304, 6.254845, 15.459917], [1.75337, 3.94184, 16.287407], [3.510266, 5.491234, 17.007361], [5.267083, -0.78548, 17.817278], [1.753201, 1.580612, 0.821207], [3.510097, 3.130007, 1.541161], [3.510163, 0.817001, 2.368651], [1.753158, 2.387116, 3.222953], [3.510063, 3.945094, 3.764853], [1.753025, 5.52484, 12.976732], [1.752983, 3.131037, 11.879602], [3.509924, 4.687573, 11.351225], [3.509956, 2.321942, 10.498071], [1.753191, 3.946679, 9.653115], [1.753283, 1.571649, 8.914284], [3.510276, 3.125167, 8.175454], [1.753511, 4.749904, 7.330497], [1.753543, 2.384273, 6.477343], [3.510484, 3.940809, 5.948966], [3.510442, 1.547006, 4.851836], [3.510303, 7.0553, 14.063715], [5.267209, 0.756182, 14.605615], [3.510204, 2.326297, 15.459917], [3.51027, 0.013292, 16.287407], [5.267166, 1.562686, 17.007361], [-0.003617, 3.143068, 17.817278], [3.510101, 5.50916, 0.821207], [5.266997, 7.058555, 1.541161], [5.267063, 4.745549, 2.368651], [3.510058, 6.315664, 3.222953], [5.266963, 0.016546, 3.764853], [3.509925, 1.596292, 12.976732], [3.509883, 7.059585, 11.879602], [5.266824, 0.759025, 11.351225], [5.266856, 6.25049, 10.498071], [3.510091, 0.018131, 9.653115], [3.510183, 5.500197, 8.914284], [5.267176, 7.053715, 8.175454], [3.510411, 0.821356, 7.330497], [3.510443, 6.312821, 6.477343], [5.267384, 0.012261, 5.948966], [5.267342, 5.475554, 4.851836], [5.267203, 3.126752, 14.063715], [-0.003491, 4.68473, 14.605615], [5.267104, 6.254845, 15.459917], [5.26717, 3.94184, 16.287407], [-0.003534, 5.491234, 17.007361], [1.753283, -0.78548, 17.817278], [5.267001, 1.580612, 0.821207], [-0.003703, 3.130007, 1.541161], [-0.003637, 0.817001, 2.368651], [5.266958, 2.387116, 3.222953], [-0.003737, 3.945094, 3.764853], [5.266825, 5.52484, 12.976732], [5.266783, 3.131037, 11.879602], [-0.003876, 4.687573, 11.351225], [-0.003844, 2.321942, 10.498071], [5.266991, 3.946679, 9.653115], [5.267083, 1.571649, 8.914284], [-0.003524, 3.125167, 8.175454], [5.267311, 4.749904, 7.330497], [5.267343, 2.384273, 6.477343], [-0.003316, 3.940809, 5.948966], [-0.003358, 1.547006, 4.851836], [-0.003497, 7.0553, 14.063715], [1.753409, 0.756182, 14.605615], [-0.003596, 2.326297, 15.459917], [-0.00353, 0.013292, 16.287407], [1.753366, 1.562686, 17.007361], [3.510183, 3.143068, 17.817278], [-0.003699, 5.50916, 0.821207], [1.753197, 7.058555, 1.541161], [1.753263, 4.745549, 2.368651], [-0.003742, 6.315664, 3.222953], [1.753163, 0.016546, 3.764853], [-0.003875, 1.596292, 12.976732], [-0.003917, 7.059585, 11.879602], [1.753024, 0.759025, 11.351225], [1.753056, 6.25049, 10.498071], [-0.003709, 0.018131, 9.653115], [-0.003617, 5.500197, 8.914284], [1.753376, 7.053715, 8.175454], [-0.003389, 0.821356, 7.330497], [-0.003357, 6.312821, 6.477343], [1.753584, 0.012261, 5.948966], [1.753542, 5.475554, 4.851836]]}}, {"cell": "Σ5(210) tilt boundary with one Mo", "site": "in place of one Co, 0.0 Å from site 3, 12 neighbours at 2.62–2.65 Å and the next at 3.45, -0.2 µB", "energy_from_the_grain_eV": -0.397, "dft_version": "0.2.0", "k_mesh": [5, 4, 2], "energy_eV": -451401.65339709475, "stress_GPa": [[0.8855, -0.0074, 0.0065], [-0.0074, 2.5166, -0.01], [0.0065, -0.01, -1.0303]], "total_site_moment_bohr_magnetons": 168.61, "start_made_by": "relaxation in the learned potential PET-OMat", "start_angstrom": {"symbols": ["Co", "Co", "Co", "Co", "Co", "Co", "Co", "Co", "Co", "Co", "Co", "Co", "Co", "Co", "Co", "Co", "Co", "Co", "Co", "Co", "Co", "Co", "Co", "Co", "Co", "Co", "Co", "Co", "Co", "Co", "Co", "Co", "Co", "Co", "Co", "Co", "Co", "Co", "Co", "Co", "Co", "Co", "Co", "Co", "Co", "Co", "Co", "Co", "Co", "Co", "Co", "Co", "Co", "Co", "Co", "Co", "Co", "Co", "Co", "Co", "Co", "Co", "Co", "Co", "Co", "Co", "Co", "Co", "Co", "Co", "Co", "Co", "Co", "Co", "Co", "Co", "Co", "Mo", "Co", "Co", "Co", "Co", "Co", "Co", "Co", "Co", "Co", "Co"], "cell": [[7.0276, 0.0, 0.0], [0.0, 7.857096, 0.0], [-1.7569, -0.78571, 17.805987]], "positions": [[1.800454, 3.138041, 14.079432], [3.51029, 4.704701, 14.665266], [1.748713, 6.246615, 15.4672], [1.747507, 3.937898, 16.308561], [3.510001, 5.486895, 17.030506], [5.270548, -0.790492, 17.828757], [1.753001, 1.578387, 0.835535], [3.51066, 3.129967, 1.559815], [3.509498, 0.817183, 2.377253], [1.753408, 2.389245, 3.233436], [3.509666, 3.950638, 3.77352], [1.783416, 5.517667, 12.98165], [1.802509, 3.145562, 11.874781], [3.509059, 4.713267, 11.299133], [3.509676, 2.322476, 10.4632], [1.747297, 3.949938, 9.644327], [1.750812, 1.581265, 8.894922], [3.510315, 3.134847, 8.165471], [1.752569, 4.759907, 7.329504], [1.754037, 2.395643, 6.461205], [3.51062, 3.955924, 5.951035], [3.509843, 1.549864, 4.852222], [3.511263, 7.061322, 14.073389], [5.251682, 0.752444, 14.672729], [3.50958, 2.321526, 15.506292], [3.509512, -0.001652, 16.317327], [5.269226, 1.561603, 17.035961], [-0.003833, 3.143717, 17.845501], [3.50955, 5.509375, 0.837112], [5.266687, 7.060451, 1.552731], [5.266365, 4.749293, 2.382449], [3.509499, 6.319837, 3.234041], [5.267175, 0.020232, 3.771753], [3.511276, 1.578137, 12.981052], [3.510633, 7.06934, 11.879827], [5.252045, 0.761371, 11.292148], [5.272785, 6.247623, 10.502574], [3.509872, 0.011391, 9.634425], [3.510405, 5.505836, 8.902814], [5.272959, 7.057884, 8.177644], [3.510478, 0.830589, 7.323559], [3.510296, 6.324819, 6.477271], [5.269615, 0.018921, 5.953368], [5.268477, 5.4838, 4.856856], [5.219912, 3.137137, 14.079777], [-0.004116, 4.650665, 14.564798], [5.271676, 6.246237, 15.468383], [5.272614, 3.937531, 16.308322], [-0.003531, 5.484788, 17.010565], [1.749218, -0.790674, 17.828767], [5.26676, 1.579005, 0.839391], [-0.004712, 3.12974, 1.558599], [-0.003093, 0.817589, 2.377862], [5.266251, 2.390464, 3.23721], [-0.003319, 3.949631, 3.770469], [5.236494, 5.516976, 12.982056], [5.217676, 3.146888, 11.874191], [-0.003805, 4.65693, 11.406595], [-0.003431, 2.346798, 10.465268], [5.273217, 3.949613, 9.64385], [5.269767, 1.581487, 8.894297], [-0.003569, 3.134261, 8.156377], [5.268423, 4.759712, 7.329003], [5.266033, 2.395685, 6.459972], [-0.002681, 3.955751, 5.94748], [-0.002384, 1.551082, 4.85348], [-0.003979, 7.03867, 14.072548], [1.768704, 0.752779, 14.669557], [-0.003268, 2.343001, 15.506201], [-0.00338, 0.0144, 16.291205], [1.751152, 1.56182, 17.036345], [3.509829, 3.14325, 17.839285], [-0.00358, 5.509264, 0.836983], [1.752922, 7.055609, 1.549265], [1.753606, 4.748109, 2.384021], [-0.00359, 6.319611, 3.233213], [1.753123, 0.019069, 3.771064], [-0.005948, 1.629568, 12.981002], [-0.003643, 7.045944, 11.881786], [1.767333, 0.76171, 11.294286], [1.747261, 6.248678, 10.50204], [-0.003533, 0.029134, 9.661217], [-0.003503, 5.501834, 8.92484], [1.747922, 7.058059, 8.177286], [-0.003192, 0.830744, 7.327116], [-0.003933, 6.320147, 6.483104], [1.752085, 0.018892, 5.952989], [1.752621, 5.484575, 4.858585]]}, "relaxed_by_dft_angstrom": {"symbols": ["Co", "Co", "Co", "Co", "Co", "Co", "Co", "Co", "Co", "Co", "Co", "Co", "Co", "Co", "Co", "Co", "Co", "Co", "Co", "Co", "Co", "Co", "Co", "Co", "Co", "Co", "Co", "Co", "Co", "Co", "Co", "Co", "Co", "Co", "Co", "Co", "Co", "Co", "Co", "Co", "Co", "Co", "Co", "Co", "Co", "Co", "Co", "Co", "Co", "Co", "Co", "Co", "Co", "Co", "Co", "Co", "Co", "Co", "Co", "Co", "Co", "Co", "Co", "Co", "Co", "Co", "Co", "Co", "Co", "Co", "Co", "Co", "Co", "Co", "Co", "Co", "Co", "Mo", "Co", "Co", "Co", "Co", "Co", "Co", "Co", "Co", "Co", "Co"], "cell": [[7.0276, 0.0, 0.0], [0.0, 7.857096, 0.0], [-1.7569, -0.78571, 17.805987]], "positions": [[1.813834, 3.141472, 14.080974], [3.510559, 4.709219, 14.664204], [1.747375, 6.250693, 15.475523], [1.748119, 3.936086, 16.310833], [3.510329, 5.47952, 17.027976], [5.27009, -0.793752, 17.838518], [1.75304, 1.579446, 0.843604], [3.510258, 3.133186, 1.562481], [3.510153, 0.820877, 2.384998], [1.754335, 2.392729, 3.241923], [3.509086, 3.951281, 3.772409], [1.778534, 5.524743, 12.982949], [1.808466, 3.146943, 11.87469], [3.509936, 4.714577, 11.304941], [3.510227, 2.328038, 10.449982], [1.748003, 3.945126, 9.642566], [1.750617, 1.580648, 8.88069], [3.510038, 3.133778, 8.156808], [1.752664, 4.758806, 7.325319], [1.753612, 2.397208, 6.454881], [3.509802, 3.955882, 5.946982], [3.509508, 1.549423, 4.851541], [3.510456, 7.061812, 14.076995], [5.234183, 0.751797, 14.701823], [3.510218, 2.327806, 15.5215], [3.510434, -0.00418, 16.333677], [5.270832, 1.561896, 17.047846], [-0.00329, 3.144902, 17.850188], [3.509728, 5.510687, 0.840917], [5.266795, 7.058531, 1.554576], [5.267263, 4.754074, 2.391434], [3.50834, 6.321838, 3.242798], [5.26745, 0.020066, 3.769424], [3.509825, 1.560154, 12.980999], [3.509809, 7.071315, 11.878555], [5.235142, 0.760723, 11.257374], [5.271272, 6.250481, 10.4943], [3.50994, 0.007548, 9.618925], [3.509813, 5.496689, 8.90724], [5.268931, 7.051946, 8.166262], [3.5101, 0.829627, 7.316253], [3.510477, 6.321121, 6.467204], [5.267998, 0.020843, 5.949111], [5.269861, 5.482584, 4.856855], [5.207076, 3.141197, 14.081861], [-0.003342, 4.657417, 14.58219], [5.273012, 6.250357, 15.475162], [5.272612, 3.935727, 16.311639], [-0.003359, 5.483824, 17.01747], [1.750311, -0.79341, 17.839222], [5.267289, 1.581796, 0.844622], [-0.003648, 3.132288, 1.561891], [-0.003644, 0.820986, 2.384702], [5.265938, 2.393266, 3.245915], [-0.002534, 3.948139, 3.771034], [5.241825, 5.525365, 12.981239], [5.210973, 3.146614, 11.875933], [-0.003964, 4.665528, 11.380903], [-0.004644, 2.339607, 10.460308], [5.271674, 3.945226, 9.643541], [5.269337, 1.581022, 8.878905], [-0.003945, 3.134741, 8.152467], [5.267441, 4.758341, 7.324959], [5.266776, 2.397441, 6.451589], [-0.003367, 3.956765, 5.94701], [-0.002848, 1.551872, 4.850234], [-0.003525, 7.047822, 14.078584], [1.787044, 0.751831, 14.702814], [-0.003197, 2.336496, 15.50126], [-0.003458, 0.009101, 16.306986], [1.749747, 1.561632, 17.048977], [3.510265, 3.144824, 17.848237], [-0.003088, 5.511001, 0.840722], [1.753505, 7.057458, 1.553891], [1.753034, 4.752711, 2.389515], [-0.00196, 6.322173, 3.240715], [1.752682, 0.021213, 3.770906], [-0.002929, 1.605811, 12.98173], [-0.004266, 7.054961, 11.8737], [1.784202, 0.760562, 11.258382], [1.748552, 6.250212, 10.4955], [-0.004254, 0.020218, 9.642975], [-0.00397, 5.499953, 8.918927], [1.750955, 7.051991, 8.167303], [-0.003714, 0.828324, 7.315253], [-0.003664, 6.321077, 6.471511], [1.752231, 0.020523, 5.949916], [1.750532, 5.483268, 4.858556]]}}, {"cell": "Σ5(210) tilt boundary with one Mo", "site": "in place of one Co, 0.4 Å from site 2, 12 neighbours at 2.47–2.92 Å and the next at 3.16", "energy_from_the_grain_eV": -0.396, "dft_version": "0.2.0", "k_mesh": [5, 4, 2], "energy_eV": -451401.6630900077, "stress_GPa": [[0.7237, -0.0045, 0.0001], [-0.0045, 2.3296, 0.3974], [0.0001, 0.3974, -0.5553]], "total_site_moment_bohr_magnetons": 168.87, "start_made_by": "relaxation in the learned potential PET-OMat", "start_angstrom": {"symbols": ["Co", "Co", "Co", "Co", "Co", "Co", "Co", "Co", "Co", "Co", "Co", "Co", "Co", "Co", "Co", "Co", "Co", "Co", "Co", "Co", "Co", "Co", "Co", "Mo", "Co", "Co", "Co", "Co", "Co", "Co", "Co", "Co", "Co", "Co", "Co", "Co", "Co", "Co", "Co", "Co", "Co", "Co", "Co", "Co", "Co", "Co", "Co", "Co", "Co", "Co", "Co", "Co", "Co", "Co", "Co", "Co", "Co", "Co", "Co", "Co", "Co", "Co", "Co", "Co", "Co", "Co", "Co", "Co", "Co", "Co", "Co", "Co", "Co", "Co", "Co", "Co", "Co", "Co", "Co", "Co", "Co", "Co", "Co", "Co", "Co", "Co", "Co", "Co"], "cell": [[7.0276, 0.0, 0.0], [0.0, 7.857096, 0.0], [-1.7569, -0.78571, 17.805987]], "positions": [[1.753381, 3.133072, 14.074512], [3.508666, 4.651091, 14.634985], [1.752815, 6.191759, 15.561913], [1.753284, 3.886749, 16.315818], [3.525859, 5.452352, 17.033174], [5.267145, -0.816801, 17.827652], [1.751708, 1.549736, 0.831145], [3.5096, 3.102322, 1.556058], [3.508703, 0.794841, 2.385679], [1.751274, 2.367063, 3.228637], [3.510987, 3.926093, 3.776034], [1.753204, 5.475186, 12.976756], [1.753093, 3.200779, 11.862735], [3.53593, 4.737295, 11.356649], [3.512868, 2.370975, 10.490185], [1.753197, 3.993116, 9.647146], [1.753099, 1.6189, 8.897791], [3.511899, 3.168394, 8.175076], [1.752528, 4.790636, 7.33281], [1.752623, 2.42375, 6.461305], [3.513951, 3.977394, 5.957036], [3.513572, 1.555057, 4.857318], [3.390963, 6.967539, 14.082383], [5.266628, 0.660153, 14.309553], [3.520149, 2.300768, 15.466026], [3.516022, -0.025482, 16.293335], [5.267187, 1.522654, 17.004219], [-0.005306, 3.103165, 17.832327], [3.509797, 5.479324, 0.835317], [5.268932, 7.032082, 1.55549], [5.266049, 4.721083, 2.38107], [3.509138, 6.296009, 3.226203], [5.266941, -0.001293, 3.775684], [3.382984, 1.625461, 12.941635], [3.510625, 7.125148, 11.905281], [5.266445, 0.812856, 11.388395], [5.266947, 6.306217, 10.504182], [3.519748, 0.058254, 9.655529], [3.51198, 5.5433, 8.920787], [5.267551, 7.092155, 8.17596], [3.511516, 0.861079, 7.33633], [3.510392, 6.348279, 6.480014], [5.26687, 0.046337, 5.956598], [5.265875, 5.484329, 4.859057], [5.267331, 3.156882, 14.072635], [-0.002013, 4.650758, 14.635072], [5.267241, 6.211663, 15.468647], [5.26703, 3.897914, 16.311961], [-0.019246, 5.452654, 17.034056], [1.753024, -0.813136, 17.841746], [5.268406, 1.549269, 0.830841], [-0.003449, 3.096235, 1.542408], [-0.002263, 0.790898, 2.380235], [5.268792, 2.366981, 3.223303], [-0.004277, 3.925945, 3.772028], [5.266885, 5.588618, 13.001213], [5.266924, 3.149625, 11.897306], [-0.03102, 4.737269, 11.356788], [-0.006907, 2.371571, 10.489721], [5.267229, 3.990932, 9.663388], [5.267098, 1.615319, 8.91581], [-0.004991, 3.168551, 8.173857], [5.268277, 4.788972, 7.339869], [5.267375, 2.419224, 6.477638], [-0.006318, 3.977349, 5.953635], [-0.005943, 1.552797, 4.857062], [0.115499, 6.967243, 14.082663], [1.752935, 0.750746, 14.685484], [-0.013397, 2.300719, 15.46591], [-0.009544, -0.025086, 16.293896], [1.753494, 1.525627, 17.030186], [3.51175, 3.103237, 17.832649], [-0.003622, 5.475951, 0.841919], [1.751065, 7.032764, 1.557485], [1.754319, 4.719873, 2.38068], [-0.003014, 6.296179, 3.23365], [1.753491, -0.00106, 3.781292], [0.122721, 1.627214, 12.941357], [-0.004504, 7.126309, 11.905913], [1.752652, 0.793099, 11.261506], [1.752482, 6.28787, 10.518557], [-0.013456, 0.058657, 9.655753], [-0.005419, 5.543374, 8.920646], [1.75318, 7.091672, 8.188854], [-0.004597, 0.860192, 7.336063], [-0.004298, 6.348515, 6.476365], [1.754508, 0.045284, 5.963764], [1.755604, 5.481625, 4.8586]]}, "relaxed_by_dft_angstrom": {"symbols": ["Co", "Co", "Co", "Co", "Co", "Co", "Co", "Co", "Co", "Co", "Co", "Co", "Co", "Co", "Co", "Co", "Co", "Co", "Co", "Co", "Co", "Co", "Co", "Mo", "Co", "Co", "Co", "Co", "Co", "Co", "Co", "Co", "Co", "Co", "Co", "Co", "Co", "Co", "Co", "Co", "Co", "Co", "Co", "Co", "Co", "Co", "Co", "Co", "Co", "Co", "Co", "Co", "Co", "Co", "Co", "Co", "Co", "Co", "Co", "Co", "Co", "Co", "Co", "Co", "Co", "Co", "Co", "Co", "Co", "Co", "Co", "Co", "Co", "Co", "Co", "Co", "Co", "Co", "Co", "Co", "Co", "Co", "Co", "Co", "Co", "Co", "Co", "Co"], "cell": [[7.0276, 0.0, 0.0], [0.0, 7.857096, 0.0], [-1.7569, -0.78571, 17.805987]], "positions": [[1.754014, 3.131876, 14.079043], [3.502081, 4.643063, 14.647107], [1.753442, 6.183389, 15.590863], [1.753383, 3.87822, 16.326712], [3.53, 5.444785, 17.043001], [5.267216, -0.822779, 17.837427], [1.753445, 1.54873, 0.835319], [3.510268, 3.100707, 1.553896], [3.509672, 0.798719, 2.395179], [1.748995, 2.365764, 3.229254], [3.509603, 3.92238, 3.772771], [1.753824, 5.464172, 12.954984], [1.753446, 3.23392, 11.860102], [3.544125, 4.760586, 11.340497], [3.505608, 2.37897, 10.490595], [1.752593, 4.000163, 9.639341], [1.75296, 1.618054, 8.901049], [3.511926, 3.167804, 8.169828], [1.752775, 4.791338, 7.32283], [1.753706, 2.419866, 6.460631], [3.514565, 3.975963, 5.951741], [3.510759, 1.552771, 4.854607], [3.347499, 6.945353, 14.084638], [5.268671, 0.631211, 14.257317], [3.516765, 2.294267, 15.480001], [3.523552, -0.035463, 16.298271], [5.267469, 1.515876, 17.013107], [-0.004891, 3.100269, 17.83829], [3.510241, 5.479431, 0.834974], [5.26828, 7.029764, 1.561434], [5.266153, 4.721066, 2.389327], [3.509017, 6.296885, 3.244644], [5.267428, -0.001958, 3.776087], [3.368732, 1.664445, 12.91906], [3.5413, 7.150253, 11.914828], [5.266354, 0.834589, 11.341453], [5.266989, 6.309277, 10.487354], [3.516208, 0.057219, 9.65069], [3.509203, 5.542456, 8.914119], [5.266995, 7.09173, 8.171517], [3.510611, 0.85957, 7.334994], [3.511559, 6.347113, 6.470685], [5.267875, 0.046964, 5.954471], [5.268008, 5.479994, 4.854826], [5.266502, 3.150247, 14.087403], [0.004673, 4.642357, 14.647478], [5.267247, 6.188939, 15.462344], [5.2672, 3.895329, 16.323119], [-0.023278, 5.444992, 17.043554], [1.753312, -0.809148, 17.855843], [5.267133, 1.548684, 0.835282], [-0.003638, 3.096022, 1.547137], [-0.003036, 0.788479, 2.38311], [5.271359, 2.366476, 3.229276], [-0.003091, 3.924317, 3.773092], [5.266333, 5.584326, 13.004055], [5.265879, 3.162519, 11.908925], [-0.038068, 4.760446, 11.342239], [7.9e-05, 2.378913, 10.491836], [5.267074, 3.986716, 9.658137], [5.266872, 1.616186, 8.914585], [-0.005753, 3.167469, 8.170527], [5.267703, 4.789811, 7.334626], [5.266736, 2.417529, 6.471117], [-0.007963, 3.97449, 5.952145], [-0.004145, 1.551828, 4.856079], [0.159494, 6.943928, 14.084876], [1.753174, 0.754737, 14.681382], [-0.009844, 2.294689, 15.478649], [-0.016536, -0.035582, 16.298439], [1.753229, 1.514372, 17.032083], [3.511527, 3.100298, 17.839079], [-0.00365, 5.472931, 0.848526], [1.752028, 7.030984, 1.562986], [1.754206, 4.720233, 2.387], [-0.002632, 6.296444, 3.241965], [1.752925, -0.001591, 3.781558], [0.137015, 1.666091, 12.919046], [-0.036094, 7.150788, 11.915844], [1.752852, 0.794624, 11.264422], [1.752563, 6.299122, 10.523562], [-0.010194, 0.057009, 9.651906], [-0.002949, 5.542634, 8.914668], [1.753027, 7.090554, 8.187212], [-0.004211, 0.860019, 7.33661], [-0.004609, 6.347808, 6.470812], [1.752505, 0.043039, 5.961871], [1.752476, 5.47664, 4.85493]]}}, {"cell": "Σ5(210) tilt boundary with one Mo", "site": "in place of one Co, 0.1 Å from site 4, 12 neighbours at 2.45–2.61 Å and the next at 3.31, -0.2 µB", "energy_from_the_grain_eV": -0.014, "dft_version": "0.2.0", "k_mesh": [5, 4, 2], "energy_eV": -451401.2763207407, "stress_GPa": [[0.4971, -0.0068, 0.0076], [-0.0068, 2.2674, 0.0471], [0.0076, 0.0471, -0.8241]], "total_site_moment_bohr_magnetons": 168.55, "start_made_by": "relaxation in the learned potential PET-OMat", "start_angstrom": {"symbols": ["Co", "Co", "Mo", "Co", "Co", "Co", "Co", "Co", "Co", "Co", "Co", "Co", "Co", "Co", "Co", "Co", "Co", "Co", "Co", "Co", "Co", "Co", "Co", "Co", "Co", "Co", "Co", "Co", "Co", "Co", "Co", "Co", "Co", "Co", "Co", "Co", "Co", "Co", "Co", "Co", "Co", "Co", "Co", "Co", "Co", "Co", "Co", "Co", "Co", "Co", "Co", "Co", "Co", "Co", "Co", "Co", "Co", "Co", "Co", "Co", "Co", "Co", "Co", "Co", "Co", "Co", "Co", "Co", "Co", "Co", "Co", "Co", "Co", "Co", "Co", "Co", "Co", "Co", "Co", "Co", "Co", "Co", "Co", "Co", "Co", "Co", "Co", "Co"], "cell": [[7.0276, 0.0, 0.0], [0.0, 7.857096, 0.0], [-1.7569, -0.78571, 17.805987]], "positions": [[1.751306, 3.21334, 14.066242], [3.571245, 4.676432, 14.571328], [1.753024, 6.262386, 15.42808], [1.753422, 3.904318, 16.327559], [3.537052, 5.472861, 17.053138], [5.266328, -0.787742, 17.842971], [1.751174, 1.57115, 0.840905], [3.509504, 3.121777, 1.54784], [3.510177, 0.81763, 2.392408], [1.751682, 2.386748, 3.240873], [3.510035, 3.940375, 3.774117], [1.75221, 5.530501, 12.918837], [1.75312, 3.12084, 11.88008], [3.511001, 4.686485, 11.345574], [3.514806, 2.321023, 10.5006], [1.753992, 3.947513, 9.65949], [1.753746, 1.575905, 8.918556], [3.509367, 3.129988, 8.179863], [1.754121, 4.757208, 7.335351], [1.75352, 2.392708, 6.481426], [3.510956, 3.947939, 5.956818], [3.511255, 1.552252, 4.86522], [3.575066, 7.092733, 14.031646], [5.266256, 0.782919, 14.663969], [3.493938, 2.336586, 15.469387], [3.536552, 0.031151, 16.303285], [5.266767, 1.57779, 17.035772], [-0.005683, 3.130216, 17.832875], [3.509601, 5.508506, 0.824924], [5.267788, 7.055407, 1.562724], [5.263868, 4.740475, 2.380247], [3.509747, 6.312613, 3.232143], [5.265736, 0.015248, 3.781453], [3.515957, 1.613547, 12.979494], [3.501185, 7.053209, 11.861871], [5.266342, 0.754939, 11.359684], [5.26705, 6.252459, 10.491944], [3.512174, 0.023755, 9.649792], [3.511641, 5.504693, 8.910631], [5.26805, 7.058521, 8.175612], [3.510174, 0.82961, 7.334772], [3.510153, 6.321337, 6.477983], [5.267716, 0.021821, 5.959699], [5.264444, 5.47712, 4.858935], [5.268477, 3.087474, 14.068204], [-0.065966, 4.678426, 14.578152], [5.265176, 6.262808, 15.48339], [5.266171, 3.933307, 16.291216], [-0.031464, 5.473266, 17.052619], [1.753106, -0.785306, 17.863443], [5.268355, 1.571073, 0.841215], [-0.003794, 3.121394, 1.567868], [-0.003931, 0.81307, 2.390026], [5.267818, 2.387056, 3.240284], [-0.003889, 3.949617, 3.777599], [5.268807, 5.521861, 12.960777], [5.267768, 3.135588, 11.88217], [-0.0052, 4.686522, 11.342649], [-0.008012, 2.320385, 10.500585], [5.26704, 3.948219, 9.652168], [5.267447, 1.576591, 8.915094], [-0.001885, 3.129634, 8.180993], [5.26734, 4.756776, 7.333417], [5.267157, 2.392669, 6.482831], [-0.002527, 3.94759, 5.958863], [-0.003554, 1.551979, 4.862233], [-0.069323, 7.092828, 14.032362], [1.753569, 0.816626, 14.555145], [0.011797, 2.335136, 15.470407], [-0.031136, 0.029635, 16.303322], [1.752797, 1.528796, 17.012015], [3.511276, 3.129409, 17.83318], [-0.004033, 5.493876, 0.849563], [1.751777, 7.055481, 1.561811], [1.755803, 4.740546, 2.380541], [-0.003997, 6.314159, 3.24232], [1.754533, 0.015137, 3.780093], [-0.009567, 1.611872, 12.979519], [0.00569, 7.053661, 11.861757], [1.753217, 0.759053, 11.352616], [1.753425, 6.253672, 10.474857], [-0.004742, 0.023847, 9.649603], [-0.004378, 5.504568, 8.909753], [1.753454, 7.061093, 8.172514], [-0.002294, 0.829952, 7.333666], [-0.003277, 6.320541, 6.47412], [1.754452, 0.022513, 5.95736], [1.756817, 5.476763, 4.859759]]}, "relaxed_by_dft_angstrom": {"symbols": ["Co", "Co", "Mo", "Co", "Co", "Co", "Co", "Co", "Co", "Co", "Co", "Co", "Co", "Co", "Co", "Co", "Co", "Co", "Co", "Co", "Co", "Co", "Co", "Co", "Co", "Co", "Co", "Co", "Co", "Co", "Co", "Co", "Co", "Co", "Co", "Co", "Co", "Co", "Co", "Co", "Co", "Co", "Co", "Co", "Co", "Co", "Co", "Co", "Co", "Co", "Co", "Co", "Co", "Co", "Co", "Co", "Co", "Co", "Co", "Co", "Co", "Co", "Co", "Co", "Co", "Co", "Co", "Co", "Co", "Co", "Co", "Co", "Co", "Co", "Co", "Co", "Co", "Co", "Co", "Co", "Co", "Co", "Co", "Co", "Co", "Co", "Co", "Co"], "cell": [[7.0276, 0.0, 0.0], [0.0, 7.857096, 0.0], [-1.7569, -0.78571, 17.805987]], "positions": [[1.752305, 3.223355, 14.065993], [3.58567, 4.671218, 14.546084], [1.753641, 6.256087, 15.394976], [1.753477, 3.89953, 16.330671], [3.543264, 5.466909, 17.057992], [5.266716, -0.783707, 17.850784], [1.751195, 1.573024, 0.848821], [3.509843, 3.123826, 1.552103], [3.510153, 0.816039, 2.401149], [1.753933, 2.384254, 3.249225], [3.510943, 3.938267, 3.78078], [1.752016, 5.566148, 12.908031], [1.753482, 3.118345, 11.882543], [3.503145, 4.681424, 11.339105], [3.514245, 2.317705, 10.494163], [1.753356, 3.94091, 9.658908], [1.753304, 1.572346, 8.914151], [3.50989, 3.128476, 8.17997], [1.753666, 4.756984, 7.336235], [1.75398, 2.393136, 6.480408], [3.509503, 3.948643, 5.960126], [3.510801, 1.549385, 4.867511], [3.600773, 7.109716, 14.027383], [5.266995, 0.793173, 14.682487], [3.494067, 2.337234, 15.468982], [3.533709, 0.037238, 16.313902], [5.26691, 1.577834, 17.040251], [-0.006371, 3.133165, 17.837482], [3.509876, 5.504795, 0.834471], [5.268409, 7.057377, 1.564045], [5.263636, 4.739976, 2.389737], [3.510281, 6.31112, 3.241453], [5.269007, 0.010642, 3.783952], [3.51791, 1.612464, 12.980007], [3.489773, 7.056364, 11.856737], [5.266438, 0.751206, 11.358878], [5.26693, 6.253194, 10.497504], [3.51249, 0.019156, 9.642732], [3.513321, 5.50264, 8.909742], [5.267565, 7.057029, 8.175031], [3.510092, 0.828753, 7.332467], [3.509688, 6.320121, 6.475486], [5.265785, 0.021524, 5.960369], [5.266698, 5.475411, 4.862255], [5.26764, 3.080445, 14.059723], [-0.079346, 4.671574, 14.549451], [5.266491, 6.256815, 15.497794], [5.266533, 3.926072, 16.291616], [-0.036774, 5.466705, 17.057165], [1.753367, -0.788252, 17.876703], [5.268943, 1.573228, 0.848685], [-0.003444, 3.12257, 1.569085], [-0.003745, 0.816002, 2.398804], [5.266139, 2.383925, 3.247533], [-0.004821, 3.942941, 3.781127], [5.267944, 5.525254, 12.935331], [5.266743, 3.136325, 11.878399], [0.003196, 4.681328, 11.33893], [-0.0078, 2.317849, 10.494229], [5.26706, 3.948158, 9.649423], [5.267155, 1.573333, 8.911065], [-0.003083, 3.128112, 8.179919], [5.267109, 4.755528, 7.332333], [5.267017, 2.392511, 6.479163], [-0.002338, 3.948205, 5.961348], [-0.004014, 1.552066, 4.865282], [-0.09509, 7.109509, 14.027302], [1.753041, 0.825727, 14.540649], [0.012249, 2.336867, 15.469008], [-0.027425, 0.036525, 16.314324], [1.753229, 1.531478, 17.026767], [3.51259, 3.133163, 17.837796], [-0.003551, 5.496474, 0.854143], [1.751673, 7.057132, 1.56263], [1.756378, 4.73962, 2.390533], [-0.003917, 6.312633, 3.244663], [1.751225, 0.009311, 3.782221], [-0.011573, 1.611331, 12.97925], [0.01653, 7.056835, 11.856032], [1.753467, 0.766146, 11.348479], [1.753367, 6.248779, 10.462108], [-0.006012, 0.020169, 9.642953], [-0.006584, 5.502235, 8.909946], [1.752986, 7.061542, 8.168594], [-0.003259, 0.828572, 7.330393], [-0.002753, 6.320697, 6.473646], [1.754814, 0.023788, 5.957054], [1.753998, 5.473794, 4.861519]]}}, {"cell": "clean Σ5(310) tilt boundary", "dft_version": "0.2.0", "k_mesh": [5, 4, 2], "energy_eV": -492618.604804432, "stress_GPa": [[0.0488, 0.0481, -0.0132], [0.0481, 1.1617, 0.0395], [-0.0132, 0.0395, 0.5342]], "total_site_moment_bohr_magnetons": 187.54, "start_made_by": "relaxation in the learned potential PET-OMat", "start_angstrom": {"symbols": ["Co", "Co", "Co", "Co", "Co", "Co", "Co", "Co", "Co", "Co", "Co", "Co", "Co", "Co", "Co", "Co", "Co", "Co", "Co", "Co", "Co", "Co", "Co", "Co", "Co", "Co", "Co", "Co", "Co", "Co", "Co", "Co", "Co", "Co", "Co", "Co", "Co", "Co", "Co", "Co", "Co", "Co", "Co", "Co", "Co", "Co", "Co", "Co", "Co", "Co", "Co", "Co", "Co", "Co", "Co", "Co", "Co", "Co", "Co", "Co", "Co", "Co", "Co", "Co", "Co", "Co", "Co", "Co", "Co", "Co", "Co", "Co", "Co", "Co", "Co", "Co", "Co", "Co", "Co", "Co", "Co", "Co", "Co", "Co", "Co", "Co", "Co", "Co", "Co", "Co", "Co", "Co", "Co", "Co", "Co", "Co"], "cell": [[3.5138, 5.555806, 0.0], [-7.0276, 5.555806, 0.0], [0.0, 1.111161, 18.178242]], "positions": [[-2.636704, 10.810594, 14.196378], [-0.879789, 6.961, 14.578898], [-2.636742, 8.63243, 15.111154], [-4.393464, 4.709042, 15.663759], [-6.150515, 6.427801, 16.287619], [-0.879741, 8.071929, 16.793511], [-2.636578, 9.732866, 17.362056], [-4.393451, 5.840292, 17.896879], [-2.637217, 6.413641, 0.308053], [-0.88029, 8.076872, 0.842876], [-2.637127, 9.737809, 1.411421], [-0.880153, 5.826131, 1.917313], [-2.637203, 7.544891, 2.541173], [-0.880126, 9.177308, 3.093778], [-6.150879, 5.292933, 3.626034], [-0.880163, 6.999144, 4.008554], [-2.636998, 7.456499, 13.091003], [-0.879883, 9.191153, 13.092301], [-2.636728, 10.813626, 11.986656], [-0.880039, 6.962441, 11.600728], [-2.63668, 8.631593, 11.071899], [-4.393859, 4.705992, 10.527777], [-2.637061, 6.431985, 9.886999], [-0.880114, 8.075699, 9.394376], [-2.636754, 9.734039, 8.810556], [-4.393606, 5.821948, 8.317933], [-2.636809, 7.547941, 7.677155], [-0.880188, 9.178145, 7.133033], [-6.150629, 5.291491, 6.604204], [-0.88014, 6.996112, 6.218275], [-2.636985, 8.618585, 5.112631], [-4.39367, 4.797433, 5.113929], [0.877096, 5.254789, 14.196378], [-4.393589, 6.961, 14.578898], [0.877058, 3.076624, 15.111154], [-4.393464, 10.264847, 15.663759], [0.877085, 6.427801, 16.287619], [-4.393541, 8.071929, 16.793511], [0.877222, 4.177061, 17.362056], [2.634149, 5.840292, 17.896879], [-6.151017, 6.413641, 0.308053], [-4.39409, 8.076872, 0.842876], [0.876673, 4.182003, 1.411421], [-4.393953, 5.826131, 1.917313], [0.876597, 1.989085, 2.541173], [-4.393926, 9.177308, 3.093778], [0.876721, 5.292933, 3.626034], [-4.393963, 6.999144, 4.008554], [-6.150798, 7.456499, 13.091003], [-4.393683, 9.191153, 13.092301], [0.877072, 5.257821, 11.986656], [-4.393839, 6.962441, 11.600728], [0.87712, 3.075787, 11.071899], [-4.393859, 10.261798, 10.527777], [-6.150861, 6.431985, 9.886999], [-4.393914, 8.075699, 9.394376], [0.877046, 4.178233, 8.810556], [2.633994, 5.821948, 8.317933], [0.876991, 1.992135, 7.677155], [-4.393988, 9.178145, 7.133033], [0.876971, 5.291491, 6.604204], [-4.39394, 6.996112, 6.218275], [0.876815, 3.062779, 5.112631], [2.63393, 4.797433, 5.113929], [-2.636704, 5.254789, 14.196378], [2.634011, 6.961, 14.578898], [-2.636742, 3.076624, 15.111154], [-0.879664, 4.709042, 15.663759], [-2.636715, 6.427801, 16.287619], [-0.879741, 2.516124, 16.793511], [-2.636578, 4.177061, 17.362056], [-0.879651, 5.840292, 17.896879], [0.876583, 6.413641, 0.308053], [-0.88029, 2.521066, 0.842876], [-2.637127, 4.182003, 1.411421], [2.633647, 5.826131, 1.917313], [0.876597, 7.544891, 2.541173], [-0.880126, 3.621503, 3.093778], [-2.637079, 5.292933, 3.626034], [-0.880163, 1.443338, 4.008554], [0.876802, 7.456499, 13.091003], [-0.879883, 3.635347, 13.092301], [-2.636728, 5.257821, 11.986656], [2.633761, 6.962441, 11.600728], [-2.63668, 3.075787, 11.071899], [-0.880059, 4.705992, 10.527777], [0.876739, 6.431985, 9.886999], [-0.880114, 2.519893, 9.394376], [-2.636754, 4.178233, 8.810556], [-0.879806, 5.821948, 8.317933], [0.876991, 7.547941, 7.677155], [-0.880188, 3.62234, 7.133033], [-2.636829, 5.291491, 6.604204], [-0.88014, 1.440306, 6.218275], [-2.636985, 3.062779, 5.112631], [-0.87987, 4.797433, 5.113929]]}, "relaxed_by_dft_angstrom": {"symbols": ["Co", "Co", "Co", "Co", "Co", "Co", "Co", "Co", "Co", "Co", "Co", "Co", "Co", "Co", "Co", "Co", "Co", "Co", "Co", "Co", "Co", "Co", "Co", "Co", "Co", "Co", "Co", "Co", "Co", "Co", "Co", "Co", "Co", "Co", "Co", "Co", "Co", "Co", "Co", "Co", "Co", "Co", "Co", "Co", "Co", "Co", "Co", "Co", "Co", "Co", "Co", "Co", "Co", "Co", "Co", "Co", "Co", "Co", "Co", "Co", "Co", "Co", "Co", "Co", "Co", "Co", "Co", "Co", "Co", "Co", "Co", "Co", "Co", "Co", "Co", "Co", "Co", "Co", "Co", "Co", "Co", "Co", "Co", "Co", "Co", "Co", "Co", "Co", "Co", "Co", "Co", "Co", "Co", "Co", "Co", "Co"], "cell": [[3.5138, 5.555806, 0.0], [-7.0276, 5.555806, 0.0], [0.0, 1.111161, 18.178242]], "positions": [[-2.636446, 10.809522, 14.195969], [-0.879503, 6.940236, 14.581838], [-2.636291, 8.62345, 15.123669], [-4.393398, 4.700156, 15.673595], [-6.150312, 6.422511, 16.290955], [-0.879608, 8.066246, 16.784538], [-2.636683, 9.733011, 17.356532], [-4.393758, 5.841734, 17.901857], [-2.63691, 6.412199, 0.303075], [-0.880185, 8.076727, 0.8484], [-2.63726, 9.743492, 1.420394], [-0.880355, 5.831422, 1.913977], [-2.63727, 7.553777, 2.531337], [-0.880577, 9.186288, 3.081263], [-6.151165, 5.313697, 3.623094], [-0.880422, 7.000217, 4.008963], [-2.636435, 7.434305, 13.09108], [-0.879287, 9.23445, 13.08801], [-2.636367, 10.818494, 11.985196], [-0.879501, 6.948737, 11.59576], [-2.636293, 8.628003, 11.05985], [-4.393476, 4.69969, 10.51775], [-2.636699, 6.430099, 9.886192], [-0.87992, 8.073597, 9.393431], [-2.636948, 9.736141, 8.811501], [-4.393969, 5.823833, 8.31874], [-2.637192, 7.554242, 7.687182], [-0.880575, 9.181736, 7.145081], [-6.151167, 5.305195, 6.609172], [-0.8805, 6.991244, 6.219736], [-2.637581, 8.575288, 5.116922], [-4.394232, 4.819628, 5.113852], [0.877354, 5.253716, 14.195969], [-4.393303, 6.940236, 14.581838], [0.877509, 3.067644, 15.123669], [-4.393398, 10.255962, 15.673595], [0.877288, 6.422511, 16.290955], [-4.393408, 8.066246, 16.784538], [0.877117, 4.177205, 17.356532], [2.633842, 5.841734, 17.901857], [-6.15071, 6.412199, 0.303075], [-4.393985, 8.076727, 0.8484], [0.87654, 4.187686, 1.420394], [-4.394155, 5.831422, 1.913977], [0.87653, 1.997971, 2.531337], [-4.394377, 9.186288, 3.081263], [0.876435, 5.313697, 3.623094], [-4.394222, 7.000217, 4.008963], [-6.150235, 7.434305, 13.09108], [-4.393087, 9.23445, 13.08801], [0.877433, 5.262688, 11.985196], [-4.393301, 6.948737, 11.59576], [0.877507, 3.072197, 11.05985], [-4.393476, 10.255496, 10.51775], [-6.150499, 6.430099, 9.886192], [-4.39372, 8.073597, 9.393431], [0.876852, 4.180335, 8.811501], [2.633631, 5.823833, 8.31874], [0.876608, 1.998436, 7.687182], [-4.394375, 9.181736, 7.145081], [0.876433, 5.305195, 6.609172], [-4.3943, 6.991244, 6.219736], [0.876219, 3.019482, 5.116922], [2.633368, 4.819628, 5.113852], [-2.636446, 5.253716, 14.195969], [2.634297, 6.940236, 14.581838], [-2.636291, 3.067644, 15.123669], [-0.879598, 4.700156, 15.673595], [-2.636512, 6.422511, 16.290955], [-0.879608, 2.51044, 16.784538], [-2.636683, 4.177205, 17.356532], [-0.879958, 5.841734, 17.901857], [0.87689, 6.412199, 0.303075], [-0.880185, 2.520921, 0.8484], [-2.63726, 4.187686, 1.420394], [2.633445, 5.831422, 1.913977], [0.87653, 7.553777, 2.531337], [-0.880577, 3.630482, 3.081263], [-2.637365, 5.313697, 3.623094], [-0.880422, 1.444411, 4.008963], [0.877365, 7.434305, 13.09108], [-0.879287, 3.678644, 13.08801], [-2.636367, 5.262688, 11.985196], [2.634299, 6.948737, 11.59576], [-2.636293, 3.072197, 11.05985], [-0.879676, 4.69969, 10.51775], [0.877101, 6.430099, 9.886192], [-0.87992, 2.517791, 9.393431], [-2.636948, 4.180335, 8.811501], [-0.880169, 5.823833, 8.31874], [0.876608, 7.554242, 7.687182], [-0.880575, 3.62593, 7.145081], [-2.637367, 5.305195, 6.609172], [-0.8805, 1.435438, 6.219736], [-2.637581, 3.019482, 5.116922], [-0.880432, 4.819628, 5.113852]]}}, {"cell": "Σ5(310) tilt boundary with one Mo", "site": "in place of one Co, 0.0 Å from site 2, 14 neighbours at 2.54–2.79 Å and the next at 3.49", "energy_from_the_grain_eV": -0.824, "dft_version": "0.2.0", "k_mesh": [5, 4, 2], "energy_eV": -492454.2697357018, "stress_GPa": [[-0.5325, 0.04, 0.0012], [0.04, 0.4882, -0.0111], [0.0012, -0.0111, -0.2085]], "total_site_moment_bohr_magnetons": 184.83, "start_made_by": "relaxation in the learned potential PET-OMat", "start_angstrom": {"symbols": ["Co", "Co", "Co", "Co", "Co", "Co", "Co", "Co", "Co", "Co", "Co", "Co", "Co", "Co", "Co", "Co", "Co", "Co", "Co", "Co", "Co", "Co", "Co", "Co", "Co", "Co", "Co", "Co", "Co", "Co", "Co", "Co", "Co", "Co", "Co", "Co", "Co", "Co", "Co", "Co", "Co", "Co", "Co", "Co", "Co", "Co", "Co", "Co", "Co", "Co", "Co", "Co", "Co", "Co", "Co", "Co", "Co", "Co", "Co", "Co", "Co", "Co", "Co", "Co", "Co", "Co", "Co", "Co", "Co", "Co", "Co", "Co", "Co", "Co", "Co", "Co", "Co", "Co", "Co", "Co", "Co", "Mo", "Co", "Co", "Co", "Co", "Co", "Co", "Co", "Co", "Co", "Co", "Co", "Co", "Co", "Co"], "cell": [[3.5138, 5.555806, 0.0], [-7.0276, 5.555806, 0.0], [0.0, 1.111161, 18.178242]], "positions": [[-2.63421, 10.807988, 14.203347], [-0.883352, 6.922324, 14.580026], [-2.63085, 8.620364, 15.134594], [-4.400959, 4.702207, 15.698002], [-6.145407, 6.423902, 16.305896], [-0.882251, 8.062337, 16.7937], [-2.634954, 9.733073, 17.373769], [-4.392533, 5.843877, 17.918501], [-2.635812, 6.41431, 0.317579], [-0.878888, 8.078535, 0.857932], [-2.636528, 9.74819, 1.429705], [-0.878397, 5.834904, 1.922675], [-2.635994, 7.559563, 2.538473], [-0.879571, 9.191824, 3.087763], [-6.15085, 5.320439, 3.629094], [-0.879226, 7.006103, 4.013308], [-2.650647, 7.438215, 13.095672], [-0.871364, 9.219132, 13.093918], [-2.633162, 10.817699, 11.988804], [-0.882835, 6.932682, 11.6061], [-2.629812, 8.626188, 11.058976], [-4.40106, 4.704008, 10.503232], [-2.635169, 6.432328, 9.878209], [-0.882549, 8.072497, 9.39415], [-2.633899, 9.739966, 8.804486], [-4.391653, 5.828797, 8.311615], [-2.635582, 7.560314, 7.680424], [-0.877401, 9.186639, 7.145184], [-6.151473, 5.312762, 6.608557], [-0.874956, 6.997592, 6.221663], [-2.636457, 8.581019, 5.120546], [-4.394315, 4.826445, 5.116749], [0.911145, 5.270604, 14.210475], [-4.400331, 6.949341, 14.607098], [0.894267, 3.071705, 15.146362], [-4.381248, 10.256388, 15.698007], [0.873586, 6.422954, 16.304463], [-4.389018, 8.067672, 16.802014], [0.876993, 4.181355, 17.36703], [2.635079, 5.846954, 17.912698], [-6.15027, 6.417353, 0.31281], [-4.39383, 8.081834, 0.859894], [0.878212, 4.192153, 1.42899], [-4.394549, 5.836577, 1.923605], [0.876767, 2.004147, 2.539072], [-4.393037, 9.192237, 3.087674], [0.876638, 5.319646, 3.628002], [-4.392879, 7.006927, 4.012962], [-6.134856, 7.416669, 13.094893], [-4.402789, 9.237532, 13.094584], [0.913182, 5.280667, 11.979509], [-4.400228, 6.960496, 11.578454], [0.894897, 3.078447, 11.047222], [-4.379714, 10.25749, 10.503677], [-6.144709, 6.434866, 9.881666], [-4.38824, 8.078679, 9.385368], [0.877263, 4.188267, 8.812764], [2.635361, 5.832108, 8.318969], [0.876772, 2.006947, 7.688396], [-4.393748, 9.189457, 7.143895], [0.8781, 5.31208, 6.609518], [-4.395689, 6.999233, 6.220825], [0.877222, 3.02543, 5.118536], [2.633462, 4.827193, 5.115918], [-2.670142, 5.269823, 14.20882], [2.646377, 6.935998, 14.61813], [-2.655687, 3.064895, 15.142238], [-0.882012, 4.70981, 15.685896], [-2.635728, 6.421616, 16.30825], [-0.879068, 2.516748, 16.788734], [-2.637044, 4.179137, 17.366019], [-0.880847, 5.842707, 17.914969], [0.877823, 6.415811, 0.312107], [-0.880012, 2.524896, 0.857294], [-2.636816, 4.190982, 1.430191], [2.634309, 5.836405, 1.922216], [0.877188, 7.558681, 2.538146], [-0.879707, 3.636002, 3.086609], [-2.636685, 5.319941, 3.629108], [-0.879866, 1.451034, 4.013641], [0.8788, 7.414823, 13.095323], [-0.877012, 3.697797, 13.091925], [-2.669464, 5.280637, 11.980692], [2.646433, 6.946965, 11.56792], [-2.65566, 3.071349, 11.051832], [-0.881323, 4.711802, 10.51667], [0.873169, 6.433791, 9.882916], [-0.878964, 2.528394, 9.399681], [-2.636168, 4.18612, 8.813205], [-0.880765, 5.827162, 8.314367], [0.879038, 7.561541, 7.689165], [-0.879578, 3.632819, 7.146375], [-2.636948, 5.31184, 6.606472], [-0.879189, 1.442367, 6.222455], [-2.636273, 3.025516, 5.119171], [-0.878893, 4.825766, 5.116979]]}, "relaxed_by_dft_angstrom": {"symbols": ["Co", "Co", "Co", "Co", "Co", "Co", "Co", "Co", "Co", "Co", "Co", "Co", "Co", "Co", "Co", "Co", "Co", "Co", "Co", "Co", "Co", "Co", "Co", "Co", "Co", "Co", "Co", "Co", "Co", "Co", "Co", "Co", "Co", "Co", "Co", "Co", "Co", "Co", "Co", "Co", "Co", "Co", "Co", "Co", "Co", "Co", "Co", "Co", "Co", "Co", "Co", "Co", "Co", "Co", "Co", "Co", "Co", "Co", "Co", "Co", "Co", "Co", "Co", "Co", "Co", "Co", "Co", "Co", "Co", "Co", "Co", "Co", "Co", "Co", "Co", "Co", "Co", "Co", "Co", "Co", "Co", "Mo", "Co", "Co", "Co", "Co", "Co", "Co", "Co", "Co", "Co", "Co", "Co", "Co", "Co", "Co"], "cell": [[3.5138, 5.555806, 0.0], [-7.0276, 5.555806, 0.0], [0.0, 1.111161, 18.178242]], "positions": [[-2.624485, 10.801091, 14.203969], [-0.888242, 6.922139, 14.573288], [-2.629326, 8.621081, 15.146015], [-4.402028, 4.700783, 15.707997], [-6.143958, 6.422477, 16.311034], [-0.882891, 8.060999, 16.800721], [-2.634108, 9.732884, 17.380959], [-4.391399, 5.84342, 17.921141], [-2.634416, 6.413824, 0.321739], [-0.877788, 8.078747, 0.860144], [-2.636371, 9.74834, 1.43283], [-0.877181, 5.833516, 1.925611], [-2.634335, 7.558366, 2.539755], [-0.879668, 9.192943, 3.090113], [-6.149706, 5.319761, 3.630629], [-0.878843, 7.00727, 4.012667], [-2.664045, 7.453005, 13.095475], [-0.855474, 9.220738, 13.093503], [-2.625026, 10.809907, 11.986615], [-0.887324, 6.929437, 11.615968], [-2.62888, 8.625686, 11.046622], [-4.401985, 4.699514, 10.492997], [-2.637393, 6.432563, 9.874563], [-0.883646, 8.068721, 9.387578], [-2.634314, 9.738405, 8.795073], [-4.390522, 5.828385, 8.30825], [-2.633824, 7.557541, 7.673886], [-0.877328, 9.187348, 7.142677], [-6.151957, 5.312915, 6.604941], [-0.871799, 6.999324, 6.218665], [-2.635032, 8.582221, 5.119992], [-4.392986, 4.83038, 5.117058], [0.927219, 5.273904, 14.21439], [-4.401721, 6.961417, 14.618413], [0.897212, 3.076373, 15.149831], [-4.375921, 10.257629, 15.70657], [0.875413, 6.424019, 16.304314], [-4.388729, 8.067712, 16.814971], [0.876415, 4.180961, 17.368095], [2.635212, 5.846918, 17.915297], [-6.151667, 6.417447, 0.316942], [-4.393761, 8.081636, 0.863564], [0.877263, 4.189912, 1.430134], [-4.394448, 5.835558, 1.926401], [0.876286, 2.002608, 2.543001], [-4.393077, 9.192811, 3.088405], [0.876228, 5.316107, 3.626361], [-4.390575, 7.009554, 4.011469], [-6.123867, 7.410392, 13.096008], [-4.414244, 9.240126, 13.092594], [0.925911, 5.28042, 11.976596], [-4.40164, 6.96874, 11.568185], [0.895589, 3.079344, 11.043428], [-4.376362, 10.254663, 10.494797], [-6.145234, 6.430271, 9.876038], [-4.388583, 8.074334, 9.372413], [0.875931, 4.18501, 8.811412], [2.633821, 5.830179, 8.314652], [0.874339, 2.006597, 7.682424], [-4.393037, 9.188367, 7.138841], [0.878544, 5.308189, 6.611329], [-4.398152, 6.999956, 6.217431], [0.875498, 3.025891, 5.113382], [2.6323, 4.829941, 5.114579], [-2.69573, 5.284045, 14.209982], [2.655678, 6.935581, 14.615931], [-2.660641, 3.064356, 15.143839], [-0.886273, 4.717291, 15.684053], [-2.638162, 6.424483, 16.312644], [-0.878673, 2.517973, 16.791458], [-2.63588, 4.17719, 17.369373], [-0.880514, 5.842388, 17.91539], [0.878345, 6.413334, 0.313596], [-0.879878, 2.52415, 0.860904], [-2.635863, 4.191572, 1.430871], [2.633574, 5.835712, 1.922907], [0.876371, 7.557888, 2.539169], [-0.880013, 3.634886, 3.08979], [-2.635455, 5.317389, 3.631291], [-0.883016, 1.450478, 4.011754], [0.885253, 7.405621, 13.097183], [-0.87979, 3.698107, 13.095289], [-2.694824, 5.292003, 11.981623], [2.654336, 6.941002, 11.574231], [-2.659946, 3.067941, 11.049599], [-0.887252, 4.717705, 10.514855], [0.874671, 6.431318, 9.88319], [-0.879263, 2.526142, 9.396852], [-2.636625, 4.183138, 8.809872], [-0.880769, 5.826413, 8.312804], [0.878447, 7.558926, 7.68743], [-0.882099, 3.632266, 7.142904], [-2.635514, 5.313024, 6.607317], [-0.882349, 1.443248, 6.219439], [-2.635724, 3.026623, 5.117868], [-0.877324, 4.829898, 5.117357]]}}, {"cell": "Σ5(310) tilt boundary with one Mo", "site": "in place of one Co, 0.2 Å from site 5, 12 neighbours at 2.41–2.87 Å and the next at 3.36", "energy_from_the_grain_eV": -0.217, "dft_version": "0.2.0", "k_mesh": [5, 4, 2], "energy_eV": -492453.65436440846, "stress_GPa": [[-0.8803, 0.0331, -0.0522], [0.0331, 0.4772, 0.508], [-0.0522, 0.508, -0.5513]], "total_site_moment_bohr_magnetons": 184.54, "start_made_by": "relaxation in the learned potential PET-OMat", "start_angstrom": {"symbols": ["Co", "Co", "Co", "Co", "Co", "Co", "Co", "Co", "Co", "Co", "Co", "Co", "Co", "Co", "Co", "Co", "Co", "Co", "Co", "Co", "Co", "Co", "Co", "Co", "Co", "Co", "Co", "Co", "Co", "Co", "Co", "Co", "Co", "Mo", "Co", "Co", "Co", "Co", "Co", "Co", "Co", "Co", "Co", "Co", "Co", "Co", "Co", "Co", "Co", "Co", "Co", "Co", "Co", "Co", "Co", "Co", "Co", "Co", "Co", "Co", "Co", "Co", "Co", "Co", "Co", "Co", "Co", "Co", "Co", "Co", "Co", "Co", "Co", "Co", "Co", "Co", "Co", "Co", "Co", "Co", "Co", "Co", "Co", "Co", "Co", "Co", "Co", "Co", "Co", "Co", "Co", "Co", "Co", "Co", "Co", "Co"], "cell": [[3.5138, 5.555806, 0.0], [-7.0276, 5.555806, 0.0], [0.0, 1.111161, 18.178242]], "positions": [[-2.711422, 10.751859, 14.202907], [-0.876249, 6.943042, 14.617659], [-2.622229, 8.605589, 15.159366], [-4.377468, 4.644751, 15.688977], [-6.169022, 6.374095, 16.311605], [-0.870541, 8.036714, 16.815698], [-2.637852, 9.703348, 17.371834], [-4.395377, 5.817888, 17.90243], [-2.637406, 6.393752, 0.318196], [-0.878941, 8.060913, 0.865042], [-2.637035, 9.725386, 1.431136], [-0.878489, 5.821675, 1.930162], [-2.637346, 7.544116, 2.542487], [-0.879701, 9.18046, 3.091504], [-6.149504, 5.306409, 3.625767], [-0.880848, 6.998486, 4.015503], [-2.562164, 7.503652, 13.062882], [-0.850036, 9.319828, 13.125527], [-2.614326, 10.865109, 11.996227], [-0.861131, 6.976521, 11.562132], [-2.625489, 8.674027, 11.04058], [-4.386025, 4.741899, 10.510514], [-2.636309, 6.466431, 9.881922], [-0.874058, 8.108887, 9.386931], [-2.63364, 9.770298, 8.804529], [-4.392808, 5.855391, 8.316893], [-2.635564, 7.583198, 7.686098], [-0.878531, 9.205769, 7.144378], [-6.149929, 5.331224, 6.604271], [-0.879998, 7.01304, 6.222095], [-2.636712, 8.583583, 5.118817], [-4.393807, 4.829382, 5.116252], [0.861249, 5.238625, 14.197732], [-4.388161, 6.847098, 14.465006], [0.844243, 3.048615, 15.13689], [-4.425736, 10.210622, 15.705619], [0.886129, 6.395537, 16.314037], [-4.401662, 8.033969, 16.798419], [0.879136, 4.145458, 17.390153], [2.630423, 5.812772, 17.925245], [-6.150594, 6.387044, 0.316165], [-4.392942, 8.052769, 0.862804], [0.880305, 4.172884, 1.441682], [-4.39427, 5.814723, 1.920041], [0.879004, 1.987619, 2.541619], [-4.391572, 9.179398, 3.095513], [0.877367, 5.310343, 3.631728], [-4.393365, 6.994448, 4.013259], [-6.208589, 7.472443, 13.05655], [-4.404359, 9.267017, 13.02786], [0.867234, 5.283329, 11.983317], [-4.385877, 7.009141, 11.58333], [0.867579, 3.10338, 11.037399], [-4.387168, 10.282325, 10.519812], [-6.149769, 6.461836, 9.886091], [-4.392033, 8.108965, 9.385278], [0.873913, 4.211462, 8.808751], [2.63494, 5.849413, 8.317268], [0.876097, 2.025051, 7.688276], [-4.394289, 9.205415, 7.146467], [0.875921, 5.329383, 6.60483], [-4.393537, 7.014236, 6.22143], [0.877165, 3.028781, 5.119098], [2.635087, 4.830929, 5.11755], [-2.534447, 5.222066, 14.209986], [2.631448, 6.905885, 14.587297], [-2.610051, 3.051416, 15.152507], [-0.854687, 4.687249, 15.738353], [-2.620293, 6.384563, 16.329824], [-0.873826, 2.479749, 16.8071], [-2.631662, 4.152217, 17.380266], [-0.869544, 5.822277, 17.934434], [0.883161, 6.39228, 0.325352], [-0.87756, 2.501121, 0.870372], [-2.635745, 4.173772, 1.43156], [2.636544, 5.816872, 1.929855], [0.878144, 7.546329, 2.545323], [-0.879448, 3.625919, 3.093914], [-2.63791, 5.307825, 3.626106], [-0.876395, 1.442732, 4.015608], [0.862898, 7.44327, 13.101126], [-0.895335, 3.686071, 13.061036], [-2.650232, 5.32297, 12.003066], [2.605575, 6.964407, 11.56667], [-2.639642, 3.111616, 11.068819], [-0.895974, 4.732739, 10.517932], [0.874948, 6.45395, 9.873547], [-0.888601, 2.547673, 9.388759], [-2.637671, 4.210806, 8.809023], [-0.883255, 5.850576, 8.314181], [0.87622, 7.580491, 7.683889], [-0.881229, 3.648746, 7.145841], [-2.638645, 5.331036, 6.605023], [-0.879283, 1.456485, 6.223425], [-2.636704, 3.027589, 5.118126], [-0.881766, 4.830356, 5.117651]]}, "relaxed_by_dft_angstrom": {"symbols": ["Co", "Co", "Co", "Co", "Co", "Co", "Co", "Co", "Co", "Co", "Co", "Co", "Co", "Co", "Co", "Co", "Co", "Co", "Co", "Co", "Co", "Co", "Co", "Co", "Co", "Co", "Co", "Co", "Co", "Co", "Co", "Co", "Co", "Mo", "Co", "Co", "Co", "Co", "Co", "Co", "Co", "Co", "Co", "Co", "Co", "Co", "Co", "Co", "Co", "Co", "Co", "Co", "Co", "Co", "Co", "Co", "Co", "Co", "Co", "Co", "Co", "Co", "Co", "Co", "Co", "Co", "Co", "Co", "Co", "Co", "Co", "Co", "Co", "Co", "Co", "Co", "Co", "Co", "Co", "Co", "Co", "Co", "Co", "Co", "Co", "Co", "Co", "Co", "Co", "Co", "Co", "Co", "Co", "Co", "Co", "Co"], "cell": [[3.5138, 5.555806, 0.0], [-7.0276, 5.555806, 0.0], [0.0, 1.111161, 18.178242]], "positions": [[-2.729184, 10.729104, 14.194449], [-0.862953, 6.952566, 14.616508], [-2.609173, 8.611205, 15.167221], [-4.372136, 4.645072, 15.688096], [-6.179112, 6.364547, 16.317449], [-0.8614, 8.038717, 16.832433], [-2.634208, 9.697746, 17.375085], [-4.392977, 5.810693, 17.907718], [-2.633026, 6.389232, 0.322956], [-0.875203, 8.057557, 0.874438], [-2.636297, 9.718937, 1.433417], [-0.876448, 5.816661, 1.934173], [-2.637668, 7.539801, 2.545361], [-0.878827, 9.177622, 3.097152], [-6.149683, 5.299353, 3.624534], [-0.882269, 6.998143, 4.013589], [-2.540475, 7.546935, 13.061087], [-0.806311, 9.309201, 13.112628], [-2.615883, 10.871802, 11.996068], [-0.855743, 6.980953, 11.560552], [-2.621478, 8.68297, 11.039285], [-4.381432, 4.752224, 10.50587], [-2.635223, 6.469327, 9.878938], [-0.871559, 8.112414, 9.387357], [-2.632584, 9.770805, 8.800172], [-4.391501, 5.856113, 8.310919], [-2.635089, 7.586173, 7.682057], [-0.877146, 9.207959, 7.14069], [-6.150128, 5.331276, 6.607152], [-0.880441, 7.016145, 6.219616], [-2.6376, 8.583929, 5.113352], [-4.396268, 4.833303, 5.117987], [0.857282, 5.229764, 14.194526], [-4.392681, 6.860574, 14.453889], [0.83382, 3.052963, 15.143214], [-4.427063, 10.194943, 15.716594], [0.885634, 6.396153, 16.317063], [-4.40614, 8.026355, 16.825187], [0.875968, 4.140725, 17.397406], [2.629409, 5.806021, 17.930847], [-6.153652, 6.3811, 0.321271], [-4.392338, 8.050568, 0.869498], [0.881285, 4.167274, 1.444904], [-4.393875, 5.809811, 1.92376], [0.880279, 1.984887, 2.542989], [-4.391862, 9.177318, 3.101814], [0.880352, 5.305755, 3.631892], [-4.394896, 6.994082, 4.012321], [-6.244434, 7.491807, 13.049756], [-4.43325, 9.258279, 13.00084], [0.860868, 5.280581, 11.974089], [-4.38817, 7.025873, 11.588367], [0.859028, 3.102608, 11.030966], [-4.390498, 10.282252, 10.5072], [-6.149383, 6.459776, 9.88052], [-4.391745, 8.106487, 9.381338], [0.871977, 4.210535, 8.801941], [2.633075, 5.849219, 8.313478], [0.874091, 2.028227, 7.685667], [-4.394608, 9.207349, 7.142261], [0.876307, 5.329195, 6.603648], [-4.395715, 7.01812, 6.219903], [0.877795, 3.02975, 5.118538], [2.637666, 4.833611, 5.119899], [-2.509848, 5.225279, 14.211443], [2.626491, 6.900297, 14.597026], [-2.608641, 3.055614, 15.153276], [-0.853428, 4.680831, 15.744906], [-2.607387, 6.387355, 16.334393], [-0.876047, 2.474324, 16.820863], [-2.628179, 4.151983, 17.383977], [-0.868217, 5.81657, 17.941175], [0.883942, 6.388386, 0.330218], [-0.878453, 2.497618, 0.876549], [-2.635252, 4.171607, 1.438818], [2.636186, 5.813239, 1.932261], [0.880039, 7.54205, 2.552689], [-0.878373, 3.622313, 3.100513], [-2.638374, 5.303601, 3.629071], [-0.872271, 1.441087, 4.015852], [0.875123, 7.435312, 13.098209], [-0.912795, 3.68526, 13.040923], [-2.648342, 5.34754, 12.007849], [2.599897, 6.955328, 11.551521], [-2.641604, 3.121638, 11.070604], [-0.90162, 4.732844, 10.50967], [0.87045, 6.453297, 9.867189], [-0.895208, 2.549887, 9.384231], [-2.640434, 4.213819, 8.802491], [-0.884937, 5.851812, 8.310434], [0.874886, 7.582515, 7.679546], [-0.88524, 3.651743, 7.140289], [-2.638501, 5.335171, 6.601328], [-0.880584, 1.459372, 6.222078], [-2.636846, 3.029631, 5.114791], [-0.880591, 4.835036, 5.117437]]}}, {"cell": "Σ5(310) tilt boundary with one Mo", "site": "in place of one Co, 0.1 Å from site 4, 12 neighbours at 2.42–2.76 Å and the next at 3.33", "energy_from_the_grain_eV": -0.105, "dft_version": "0.2.0", "k_mesh": [5, 4, 2], "energy_eV": -492453.54431519896, "stress_GPa": [[-1.0222, 0.0496, -0.0236], [0.0496, 0.2611, 0.0742], [-0.0236, 0.0742, -0.4885]], "total_site_moment_bohr_magnetons": 184.4, "start_made_by": "relaxation in the learned potential PET-OMat", "start_angstrom": {"symbols": ["Co", "Co", "Co", "Co", "Co", "Co", "Co", "Co", "Co", "Co", "Co", "Co", "Co", "Co", "Co", "Co", "Co", "Co", "Co", "Co", "Co", "Co", "Co", "Co", "Co", "Co", "Co", "Co", "Co", "Co", "Co", "Co", "Co", "Co", "Co", "Mo", "Co", "Co", "Co", "Co", "Co", "Co", "Co", "Co", "Co", "Co", "Co", "Co", "Co", "Co", "Co", "Co", "Co", "Co", "Co", "Co", "Co", "Co", "Co", "Co", "Co", "Co", "Co", "Co", "Co", "Co", "Co", "Co", "Co", "Co", "Co", "Co", "Co", "Co", "Co", "Co", "Co", "Co", "Co", "Co", "Co", "Co", "Co", "Co", "Co", "Co", "Co", "Co", "Co", "Co", "Co", "Co", "Co", "Co", "Co", "Co"], "cell": [[3.5138, 5.555806, 0.0], [-7.0276, 5.555806, 0.0], [0.0, 1.111161, 18.178242]], "positions": [[-2.546426, 10.844584, 14.165497], [-0.878532, 6.931974, 14.58408], [-2.557068, 8.624173, 15.120358], [-4.387909, 4.730094, 15.710013], [-6.130129, 6.446828, 16.306275], [-0.87495, 8.071928, 16.80557], [-2.609742, 9.728612, 17.402479], [-4.38518, 5.836177, 17.931036], [-2.6267, 6.411078, 0.325447], [-0.867475, 8.073668, 0.875925], [-2.635521, 9.745229, 1.437345], [-0.875882, 5.829246, 1.935913], [-2.637295, 7.558753, 2.54292], [-0.877943, 9.191327, 3.095221], [-6.148574, 5.316537, 3.634667], [-0.884127, 7.005959, 4.019758], [-2.637599, 7.438806, 13.086309], [-0.879264, 9.233944, 13.075577], [-2.639704, 10.822822, 11.968279], [-0.884495, 6.948851, 11.586585], [-2.632499, 8.631765, 11.05294], [-4.390679, 4.704754, 10.515842], [-2.635201, 6.43107, 9.884805], [-0.879363, 8.078904, 9.39023], [-2.634675, 9.742699, 8.81034], [-4.392919, 5.828918, 8.319302], [-2.635987, 7.560435, 7.689946], [-0.879828, 9.187071, 7.147104], [-6.150136, 5.313046, 6.610928], [-0.879873, 6.996401, 6.226693], [-2.636135, 8.579775, 5.124123], [-4.393147, 4.825934, 5.122013], [0.808372, 5.261596, 14.162544], [-4.378879, 7.011389, 14.618539], [0.815047, 3.054323, 15.118313], [-4.385209, 10.245074, 15.630629], [0.846471, 6.431596, 16.29967], [-4.380098, 8.041346, 16.831097], [0.847433, 4.159902, 17.392268], [2.628473, 5.845462, 17.932951], [-6.156044, 6.403438, 0.318523], [-4.394309, 8.081783, 0.851987], [0.873229, 4.184884, 1.43489], [-4.391868, 5.836046, 1.927105], [0.877761, 1.999416, 2.540692], [-4.395275, 9.18816, 3.090837], [0.875946, 5.31673, 3.639471], [-4.393969, 7.004373, 4.017505], [-6.136252, 7.444951, 13.080818], [-4.389601, 9.246099, 13.041437], [0.883932, 5.266652, 11.966495], [-4.38819, 6.949445, 11.588244], [0.879132, 3.076884, 11.050261], [-4.392038, 10.260761, 10.506502], [-6.150084, 6.437578, 9.882146], [-4.390704, 8.078358, 9.391853], [0.877872, 4.186836, 8.809276], [2.634799, 5.829992, 8.317321], [0.878875, 2.0066, 7.686931], [-4.391708, 9.188194, 7.147565], [0.877306, 5.311858, 6.609182], [-4.391321, 6.997604, 6.225623], [0.877653, 3.023813, 5.124153], [2.635683, 4.823491, 5.119349], [-2.653737, 5.268367, 14.204267], [2.61754, 6.962946, 14.539138], [-2.650996, 3.072641, 15.124047], [-0.89164, 4.697263, 15.691444], [-2.624098, 6.431063, 16.309999], [-0.895305, 2.483617, 16.783994], [-2.632624, 4.171529, 17.377357], [-0.880864, 5.837702, 17.92469], [0.875338, 6.401927, 0.321271], [-0.890488, 2.50909, 0.867253], [-2.632366, 4.186941, 1.441497], [2.629757, 5.82835, 1.936552], [0.877747, 7.55495, 2.553987], [-0.878785, 3.630889, 3.095545], [-2.637721, 5.318824, 3.634996], [-0.873638, 1.448065, 4.019931], [0.863752, 7.444247, 13.081965], [-0.88062, 3.678235, 13.068182], [-2.633944, 5.264417, 11.989982], [2.635062, 6.958392, 11.59573], [-2.637623, 3.077782, 11.053079], [-0.87985, 4.702388, 10.514614], [0.878457, 6.437897, 9.882069], [-0.879606, 2.522773, 9.39158], [-2.636121, 4.185391, 8.809538], [-0.878935, 5.828392, 8.319316], [0.877605, 7.561496, 7.686216], [-0.879037, 3.63136, 7.146959], [-2.637171, 5.31161, 6.612451], [-0.878314, 1.440763, 6.226343], [-2.636434, 3.022403, 5.122622], [-0.881845, 4.82511, 5.121201]]}, "relaxed_by_dft_angstrom": {"symbols": ["Co", "Co", "Co", "Co", "Co", "Co", "Co", "Co", "Co", "Co", "Co", "Co", "Co", "Co", "Co", "Co", "Co", "Co", "Co", "Co", "Co", "Co", "Co", "Co", "Co", "Co", "Co", "Co", "Co", "Co", "Co", "Co", "Co", "Co", "Co", "Mo", "Co", "Co", "Co", "Co", "Co", "Co", "Co", "Co", "Co", "Co", "Co", "Co", "Co", "Co", "Co", "Co", "Co", "Co", "Co", "Co", "Co", "Co", "Co", "Co", "Co", "Co", "Co", "Co", "Co", "Co", "Co", "Co", "Co", "Co", "Co", "Co", "Co", "Co", "Co", "Co", "Co", "Co", "Co", "Co", "Co", "Co", "Co", "Co", "Co", "Co", "Co", "Co", "Co", "Co", "Co", "Co", "Co", "Co", "Co", "Co"], "cell": [[3.5138, 5.555806, 0.0], [-7.0276, 5.555806, 0.0], [0.0, 1.111161, 18.178242]], "positions": [[-2.505154, 10.853559, 14.160584], [-0.881263, 6.936654, 14.587324], [-2.53249, 8.623658, 15.11047], [-4.369802, 4.72764, 15.71311], [-6.125516, 6.455144, 16.304301], [-0.866653, 8.071567, 16.820809], [-2.5961, 9.729091, 17.405765], [-4.387786, 5.840713, 17.936286], [-2.623267, 6.412576, 0.332691], [-0.869282, 8.071148, 0.884916], [-2.634116, 9.743978, 1.439302], [-0.874287, 5.828456, 1.940231], [-2.636303, 7.56069, 2.553232], [-0.874692, 9.190317, 3.101171], [-6.148664, 5.312, 3.635189], [-0.8822, 7.005277, 4.02388], [-2.632283, 7.437639, 13.078067], [-0.870937, 9.239596, 13.061935], [-2.640689, 10.825772, 11.966704], [-0.887137, 6.941152, 11.57623], [-2.633663, 8.631608, 11.045485], [-4.39335, 4.703127, 10.5153], [-2.635685, 6.429431, 9.879175], [-0.8798, 8.078601, 9.386126], [-2.63541, 9.743156, 8.806412], [-4.394399, 5.828461, 8.31743], [-2.636157, 7.55943, 7.688691], [-0.880413, 9.189527, 7.145591], [-6.149775, 5.314331, 6.610671], [-0.881242, 7.000036, 6.228491], [-2.636762, 8.581721, 5.127287], [-4.393169, 4.831431, 5.123448], [0.776154, 5.245657, 14.155343], [-4.371173, 7.046763, 14.630557], [0.793167, 3.041322, 15.110652], [-4.380837, 10.235574, 15.58421], [0.839385, 6.431148, 16.29397], [-4.37844, 8.04271, 16.856365], [0.837125, 4.152665, 17.394217], [2.625627, 5.839113, 17.940277], [-6.158255, 6.401915, 0.323719], [-4.392632, 8.079304, 0.863522], [0.871262, 4.181674, 1.439609], [-4.391304, 5.833973, 1.933845], [0.876699, 1.995982, 2.546584], [-4.396359, 9.187389, 3.098804], [0.876085, 5.316301, 3.638302], [-4.395445, 7.005512, 4.02067], [-6.124205, 7.453087, 13.073598], [-4.371877, 9.246364, 13.012419], [0.886437, 5.259216, 11.962685], [-4.384761, 6.943538, 11.579357], [0.880603, 3.072648, 11.043924], [-4.390153, 10.26059, 10.500184], [-6.152321, 6.437084, 9.879209], [-4.389448, 8.077893, 9.391163], [0.879014, 4.186938, 8.808912], [2.634527, 5.831585, 8.314444], [0.877806, 2.008942, 7.687488], [-4.391957, 9.190198, 7.146475], [0.876535, 5.312902, 6.610294], [-4.394047, 7.001774, 6.227504], [0.877435, 3.026786, 5.121425], [2.635236, 4.829654, 5.12299], [-2.657826, 5.273451, 14.202999], [2.616589, 6.965429, 14.513354], [-2.651034, 3.067966, 15.11734], [-0.909327, 4.691881, 15.702051], [-2.621579, 6.440936, 16.317737], [-0.904135, 2.479777, 16.796175], [-2.632935, 4.176087, 17.383895], [-0.875096, 5.836215, 17.929375], [0.874395, 6.400262, 0.324223], [-0.889188, 2.508677, 0.87488], [-2.631943, 4.188565, 1.444858], [2.628371, 5.826904, 1.93834], [0.87929, 7.551942, 2.557923], [-0.880765, 3.631472, 3.101593], [-2.636147, 5.318193, 3.638637], [-0.873916, 1.448342, 4.023236], [0.845741, 7.427971, 13.080131], [-0.908853, 3.683918, 13.067202], [-2.637401, 5.267021, 11.986966], [2.634335, 6.961101, 11.595819], [-2.640531, 3.072968, 11.053224], [-0.88024, 4.699053, 10.513679], [0.879666, 6.435199, 9.879534], [-0.882293, 2.521966, 9.390529], [-2.638288, 4.184113, 8.810097], [-0.87889, 5.826487, 8.319171], [0.876036, 7.561316, 7.686322], [-0.88136, 3.633261, 7.148848], [-2.636844, 5.311148, 6.613692], [-0.878224, 1.44544, 6.228492], [-2.637152, 3.02402, 5.121205], [-0.880917, 4.828046, 5.124965]]}}, {"cell": "clean Σ5(100) twist boundary", "dft_version": "0.2.0", "k_mesh": [4, 4, 2], "energy_eV": -513145.8008726877, "stress_GPa": [[2.1205, -0.0032, 0.052], [-0.0032, 2.1253, -0.1039], [0.052, -0.1039, 0.7762]], "total_site_moment_bohr_magnetons": 195.7, "start_made_by": "relaxation in the learned potential PET-OMat", "start_angstrom": {"symbols": ["Co", "Co", "Co", "Co", "Co", "Co", "Co", "Co", "Co", "Co", "Co", "Co", "Co", "Co", "Co", "Co", "Co", "Co", "Co", "Co", "Co", "Co", "Co", "Co", "Co", "Co", "Co", "Co", "Co", "Co", "Co", "Co", "Co", "Co", "Co", "Co", "Co", "Co", "Co", "Co", "Co", "Co", "Co", "Co", "Co", "Co", "Co", "Co", "Co", "Co", "Co", "Co", "Co", "Co", "Co", "Co", "Co", "Co", "Co", "Co", "Co", "Co", "Co", "Co", "Co", "Co", "Co", "Co", "Co", "Co", "Co", "Co", "Co", "Co", "Co", "Co", "Co", "Co", "Co", "Co", "Co", "Co", "Co", "Co", "Co", "Co", "Co", "Co", "Co", "Co", "Co", "Co", "Co", "Co", "Co", "Co", "Co", "Co", "Co", "Co"], "cell": [[7.453895, -2.484632, 0.0], [2.484632, 7.453895, 0.0], [0.041411, -0.082821, 18.012229]], "positions": [[7.555285, 2.411191, 14.566749], [2.457577, 2.412761, 14.564645], [2.53662, 4.83325, 14.547994], [4.999454, 2.428413, 14.39701], [7.508661, -0.006897, 14.579157], [8.761604, 3.664341, 16.238944], [3.777966, 3.635213, 16.248772], [6.243269, 1.19243, 16.242713], [1.264661, 1.160509, 16.253542], [1.291151, 3.660859, 16.351185], [2.486001, 7.464932, 0.010518], [7.440442, 0.000803, 0.009139], [7.444361, 2.511895, 0.010707], [2.500426, 2.479785, 0.010321], [2.503322, 4.995065, 0.011922], [1.223394, 1.243916, 1.786878], [1.245772, 3.738006, 1.681547], [8.720062, 3.747938, 1.788441], [3.739682, 3.717143, 1.787354], [6.204811, 1.275381, 1.787699], [2.422438, 2.496818, 3.469056], [2.486878, 4.914631, 3.468794], [2.488417, 7.46432, 3.637353], [7.458682, 0.075435, 3.467399], [7.521989, 2.493816, 3.467871], [2.769241, 5.7717, 12.472725], [7.165768, -0.792041, 12.474829], [6.664953, 2.788164, 12.49148], [8.703415, 1.23207, 12.642464], [3.291428, 2.215989, 12.460317], [6.980185, 1.015601, 10.80053], [1.482067, 2.015431, 10.790702], [8.460918, 2.968712, 10.796761], [2.963584, 3.974241, 10.785932], [7.464391, -2.47404, 10.688289], [8.698516, 1.25148, 9.016727], [3.215246, 2.239615, 9.018106], [2.741839, 5.705359, 9.016538], [7.203685, -0.715155, 9.016925], [6.733015, 2.747258, 9.015323], [2.964139, 3.974005, 7.240367], [4.972838, 2.495453, 7.345698], [6.980726, 1.01503, 7.238804], [1.48323, 2.018467, 7.239891], [8.462793, 2.970995, 7.239546], [7.170519, -0.787765, 5.558189], [6.658802, 2.782363, 5.558451], [8.699477, 1.253781, 5.389892], [3.285895, 2.209428, 5.559846], [2.773953, 5.778308, 5.559375], [2.586021, -0.073441, 14.566749], [7.426841, 4.897393, 14.564645], [5.021252, -0.136013, 14.547994], [2.514822, 7.397676, 14.39701], [5.024029, 4.962367, 14.579157], [3.792341, 1.17971, 16.238944], [6.262598, -1.33405, 16.248772], [3.758637, 6.161694, 16.242713], [6.233924, 3.645141, 16.253542], [6.260415, 6.145491, 16.351185], [4.970633, 2.495669, 0.010518], [4.95581, 4.970066, 0.009139], [2.475097, 0.027263, 0.010707], [7.469689, 4.964416, 0.010321], [4.987954, 0.025801, 0.011922], [6.192657, 3.728548, 1.786878], [6.215035, 6.222638, 1.681547], [3.750799, 1.263307, 1.788441], [6.224313, -1.25212, 1.787354], [3.720179, 6.244645, 1.787699], [7.391701, 4.98145, 3.469056], [4.97151, -0.054632, 3.468794], [4.973049, 2.495057, 3.637353], [4.97405, 5.044698, 3.467399], [2.552725, 0.009185, 3.467871], [5.253872, 0.802436, 12.472725], [4.681136, 4.177223, 12.474829], [1.69569, 0.303532, 12.49148], [3.734152, -1.252562, 12.642464], [8.260691, 4.700621, 12.460317], [4.495553, 5.984865, 10.80053], [6.451331, 4.500063, 10.790702], [3.491655, 0.48408, 10.796761], [5.448216, -0.995022, 10.785932], [4.979759, 2.495223, 10.688289], [3.729253, -1.233151, 9.016727], [8.184509, 4.724247, 9.018106], [5.226471, 0.736095, 9.016538], [4.719053, 4.254109, 9.016925], [1.763752, 0.262626, 9.015323], [5.448771, -0.995259, 7.240367], [7.45747, -2.473811, 7.345698], [4.496095, 5.984294, 7.238804], [6.452494, 4.503098, 7.239891], [3.49353, 0.486364, 7.239546], [4.685887, 4.181498, 5.558189], [1.689539, 0.297731, 5.558451], [3.730213, -1.230851, 5.389892], [8.255159, 4.69406, 5.559846], [5.258585, 0.809045, 5.559375]]}, "relaxed_by_dft_angstrom": {"symbols": ["Co", "Co", "Co", "Co", "Co", "Co", "Co", "Co", "Co", "Co", "Co", "Co", "Co", "Co", "Co", "Co", "Co", "Co", "Co", "Co", "Co", "Co", "Co", "Co", "Co", "Co", "Co", "Co", "Co", "Co", "Co", "Co", "Co", "Co", "Co", "Co", "Co", "Co", "Co", "Co", "Co", "Co", "Co", "Co", "Co", "Co", "Co", "Co", "Co", "Co", "Co", "Co", "Co", "Co", "Co", "Co", "Co", "Co", "Co", "Co", "Co", "Co", "Co", "Co", "Co", "Co", "Co", "Co", "Co", "Co", "Co", "Co", "Co", "Co", "Co", "Co", "Co", "Co", "Co", "Co", "Co", "Co", "Co", "Co", "Co", "Co", "Co", "Co", "Co", "Co", "Co", "Co", "Co", "Co", "Co", "Co", "Co", "Co", "Co", "Co"], "cell": [[7.453895, -2.484632, 0.0], [2.484632, 7.453895, 0.0], [0.041411, -0.082821, 18.012229]], "positions": [[7.574829, 2.418711, 14.557733], [2.432145, 2.408647, 14.555177], [2.541164, 4.8124, 14.54188], [4.997622, 2.438359, 14.390403], [7.501468, 0.018266, 14.568661], [8.760157, 3.667073, 16.238679], [3.775393, 3.638, 16.252567], [6.242209, 1.196888, 16.241998], [1.262055, 1.164891, 16.256473], [1.288668, 3.663792, 16.35432], [2.48478, 7.466717, 0.010639], [7.432556, 0.006865, 0.010212], [7.447611, 2.520779, 0.010316], [2.496038, 2.474037, 0.010935], [2.510206, 4.99364, 0.011153], [1.222444, 1.245851, 1.785334], [1.245297, 3.739597, 1.678866], [8.720533, 3.748169, 1.787261], [3.738557, 3.717602, 1.785328], [6.205424, 1.27712, 1.787202], [2.399749, 2.491655, 3.476951], [2.492056, 4.89271, 3.477289], [2.486952, 7.46588, 3.64385], [7.45224, 0.099365, 3.477366], [7.544876, 2.500732, 3.477572], [2.786984, 5.782823, 12.481741], [7.147217, -0.809918, 12.484297], [6.650999, 2.804309, 12.497594], [8.710272, 1.224636, 12.649071], [3.307243, 2.195138, 12.470813], [6.981502, 1.012804, 10.800795], [1.482753, 2.0117, 10.786907], [8.463848, 2.965188, 10.797476], [2.965526, 3.969527, 10.783001], [7.465246, -2.477787, 10.685154], [8.699212, 1.249433, 9.016606], [3.215365, 2.22967, 9.017033], [2.750897, 5.702629, 9.016929], [7.196454, -0.715217, 9.016311], [6.736006, 2.75362, 9.016092], [2.965117, 3.972084, 7.241911], [4.973826, 2.494118, 7.348379], [6.981194, 1.015268, 7.239984], [1.482923, 2.017292, 7.241917], [8.464552, 2.970443, 7.240043], [7.152775, -0.802818, 5.550295], [6.644372, 2.799658, 5.549956], [8.699845, 1.251672, 5.383395], [3.301175, 2.189917, 5.549879], [2.793218, 5.792469, 5.549673], [2.605566, -0.06592, 14.557733], [7.401409, 4.893279, 14.555177], [5.025795, -0.156864, 14.54188], [2.51299, 7.407622, 14.390403], [5.016837, 4.987529, 14.568661], [3.790894, 1.182442, 16.238679], [6.260024, -1.331263, 16.252567], [3.757577, 6.166151, 16.241998], [6.231318, 3.649522, 16.256473], [6.257931, 6.148423, 16.35432], [4.969412, 2.497453, 0.010639], [4.947925, 4.976129, 0.010212], [2.478348, 0.036147, 0.010316], [7.465301, 4.958669, 0.010935], [4.994838, 0.024376, 0.011153], [6.191707, 3.730483, 1.785334], [6.21456, 6.224229, 1.678866], [3.751269, 1.263538, 1.787261], [6.223189, -1.251661, 1.785328], [3.720792, 6.246383, 1.787202], [7.369012, 4.976286, 3.476951], [4.976688, -0.076554, 3.477289], [4.971583, 2.496616, 3.64385], [4.967609, 5.068629, 3.477366], [2.575613, 0.016101, 3.477572], [5.271616, 0.813559, 12.481741], [4.662586, 4.159346, 12.484297], [1.681735, 0.319677, 12.497594], [3.741009, -1.259995, 12.649071], [8.276506, 4.679769, 12.470813], [4.49687, 5.982068, 10.800795], [6.452016, 4.496331, 10.786907], [3.494584, 0.480557, 10.797476], [5.450158, -0.999736, 10.783001], [4.980614, 2.491477, 10.685154], [3.729948, -1.235199, 9.016606], [8.184628, 4.714302, 9.017033], [5.235528, 0.733366, 9.016929], [4.711823, 4.254047, 9.016311], [1.766742, 0.268989, 9.016092], [5.449749, -0.99718, 7.241911], [7.458458, -2.475146, 7.348379], [4.496562, 5.984532, 7.239984], [6.452186, 4.501924, 7.241917], [3.495288, 0.485811, 7.240043], [4.668143, 4.166445, 5.550295], [1.675108, 0.315026, 5.549956], [3.730581, -1.232959, 5.383395], [8.270438, 4.674549, 5.549879], [5.27785, 0.823206, 5.549673]]}}, {"cell": "Σ5(100) twist boundary with one Mo", "site": "in place of one Co, with the grains slid, 12 neighbours at 2.59–2.66 Å and the next at 3.38", "energy_from_the_grain_eV": -0.387, "dft_version": "0.2.0", "k_mesh": [4, 4, 2], "energy_eV": -512981.02302219375, "stress_GPa": [[1.422, -0.0018, 0.0491], [-0.0018, 1.4231, -0.1023], [0.0491, -0.1023, -0.2207]], "total_site_moment_bohr_magnetons": 193.32, "start_made_by": "relaxation in the learned potential PET-OMat", "start_angstrom": {"symbols": ["Co", "Co", "Co", "Co", "Co", "Co", "Co", "Co", "Co", "Co", "Co", "Co", "Co", "Co", "Co", "Co", "Co", "Co", "Co", "Co", "Co", "Co", "Co", "Co", "Co", "Co", "Co", "Co", "Co", "Co", "Co", "Co", "Co", "Co", "Co", "Co", "Co", "Co", "Co", "Co", "Co", "Co", "Co", "Co", "Co", "Co", "Mo", "Co", "Co", "Co", "Co", "Co", "Co", "Co", "Co", "Co", "Co", "Co", "Co", "Co", "Co", "Co", "Co", "Co", "Co", "Co", "Co", "Co", "Co", "Co", "Co", "Co", "Co", "Co", "Co", "Co", "Co", "Co", "Co", "Co", "Co", "Co", "Co", "Co", "Co", "Co", "Co", "Co", "Co", "Co", "Co", "Co", "Co", "Co", "Co", "Co", "Co", "Co", "Co", "Co"], "cell": [[7.453895, -2.484632, 0.0], [2.484632, 7.453895, 0.0], [0.041411, -0.082821, 18.012229]], "positions": [[7.682088, 1.914956, 14.553899], [2.748881, 1.842696, 14.54366], [2.760989, 4.395876, 14.396345], [5.260569, 1.988693, 14.577274], [7.785165, -0.553364, 14.566507], [8.981882, 3.135975, 16.248819], [3.994067, 3.177135, 16.250905], [6.470957, 0.664663, 16.257087], [1.528277, 0.676975, 16.354769], [1.542737, 3.167756, 16.241134], [2.706541, 6.955837, 0.003446], [7.676601, -0.468394, 0.006254], [7.710401, 1.987657, 0.011495], [2.736699, 2.00043, 0.007383], [2.729226, 4.477008, 0.00581], [1.483515, 0.750644, 1.67719], [1.504143, 3.240631, 1.776926], [8.951918, 3.216007, 1.783257], [3.950348, 3.256467, 1.778676], [6.431477, 0.738081, 1.779768], [2.694388, 1.930148, 3.474499], [2.733559, 4.460385, 3.641798], [2.729876, 7.023451, 3.470357], [7.744789, -0.481008, 3.47015], [7.680324, 1.989744, 3.457688], [2.476003, 6.185677, 12.488411], [6.90614, -0.196188, 12.511335], [6.459254, 3.245775, 12.652836], [8.526011, 1.726059, 12.473587], [3.051082, 2.780235, 12.497647], [6.714784, 1.527336, 10.79667], [1.270033, 2.479484, 10.812009], [8.196273, 3.487402, 10.796132], [2.759195, 4.488273, 10.701153], [7.242159, -1.956386, 10.811975], [8.452633, 1.751349, 9.03266], [2.999737, 2.721778, 9.033758], [2.506362, 6.255051, 9.035357], [6.991334, -0.224354, 9.033253], [6.477237, 3.259507, 9.027577], [2.751422, 4.49176, 7.357978], [4.741818, 3.009042, 7.283886], [6.720438, 1.518849, 7.288107], [1.291095, 2.48314, 7.251384], [8.211271, 3.495774, 7.281127], [6.917964, -0.139648, 5.54716], [6.456158, 3.267761, 5.395818], [8.563583, 1.690854, 5.552093], [3.109592, 2.772092, 5.542504], [2.429993, 6.211371, 5.554379], [2.713309, -0.57111, 14.555019], [7.717678, 4.326803, 14.542189], [5.245745, -0.573825, 14.396192], [2.775274, 6.957669, 14.579099], [5.301619, 4.414471, 14.565146], [4.015882, 0.650757, 16.2474], [6.475274, -1.791445, 16.249991], [3.986097, 5.630252, 16.256188], [6.49741, 3.161379, 16.357783], [6.511528, 5.648984, 16.242307], [5.193021, 1.985618, 0.010722], [5.190884, 4.498493, 0.013159], [2.740296, -0.498936, 0.004521], [7.703589, 4.485999, 0.013977], [5.213832, -0.49173, 0.005878], [6.453073, 3.235243, 1.699478], [6.4703, 5.738316, 1.782334], [3.970252, 0.729577, 1.778298], [6.446508, -1.709565, 1.771527], [3.944413, 5.71853, 1.773324], [7.67718, 4.437174, 3.449398], [5.217451, -0.508373, 3.641039], [5.202492, 2.033327, 3.449557], [5.24073, 4.503051, 3.448384], [2.68631, -0.482123, 3.481051], [4.963113, 1.217711, 12.48611], [4.423262, 4.77114, 12.509829], [1.489893, 0.761566, 12.657538], [3.558216, -0.760415, 12.475216], [8.016622, 5.262984, 12.495319], [4.227854, 6.497839, 10.804085], [6.236721, 4.965442, 10.804464], [3.225719, 1.000744, 10.803386], [5.243337, -0.481038, 10.700821], [4.756635, 3.010796, 10.804277], [3.47341, -0.728725, 9.036093], [7.973461, 5.215789, 9.029602], [4.986098, 1.275819, 9.031501], [4.497343, 4.749886, 9.028605], [1.508077, 0.774626, 9.035834], [5.236288, -0.478204, 7.357446], [7.24465, -1.932609, 7.255057], [4.208297, 6.506835, 7.256708], [6.233619, 4.985957, 7.278695], [3.222945, 0.983831, 7.252285], [4.369659, 4.806067, 5.54521], [1.484421, 0.785007, 5.380837], [3.530132, -0.814099, 5.553851], [8.059339, 5.321204, 5.538176], [4.934043, 1.1789, 5.55223]]}, "relaxed_by_dft_angstrom": {"symbols": ["Co", "Co", "Co", "Co", "Co", "Co", "Co", "Co", "Co", "Co", "Co", "Co", "Co", "Co", "Co", "Co", "Co", "Co", "Co", "Co", "Co", "Co", "Co", "Co", "Co", "Co", "Co", "Co", "Co", "Co", "Co", "Co", "Co", "Co", "Co", "Co", "Co", "Co", "Co", "Co", "Co", "Co", "Co", "Co", "Co", "Co", "Mo", "Co", "Co", "Co", "Co", "Co", "Co", "Co", "Co", "Co", "Co", "Co", "Co", "Co", "Co", "Co", "Co", "Co", "Co", "Co", "Co", "Co", "Co", "Co", "Co", "Co", "Co", "Co", "Co", "Co", "Co", "Co", "Co", "Co", "Co", "Co", "Co", "Co", "Co", "Co", "Co", "Co", "Co", "Co", "Co", "Co", "Co", "Co", "Co", "Co", "Co", "Co", "Co", "Co"], "cell": [[7.453895, -2.484632, 0.0], [2.484632, 7.453895, 0.0], [0.041411, -0.082821, 18.012229]], "positions": [[7.643106, 1.911377, 14.555519], [2.777568, 1.838528, 14.550545], [2.757791, 4.424521, 14.3938], [5.25239, 2.00701, 14.573563], [7.810939, -0.563212, 14.570853], [8.980596, 3.143773, 16.249145], [3.996501, 3.185162, 16.248321], [6.469717, 0.672289, 16.257378], [1.527278, 0.682124, 16.350889], [1.54392, 3.175348, 16.239054], [2.701438, 6.9681, -0.000398], [7.689076, -0.460117, 0.000127], [7.700788, 1.983088, 0.009064], [2.745406, 2.010308, 0.001545], [2.721667, 4.489087, 0.004928], [1.482564, 0.758682, 1.675895], [1.504624, 3.245264, 1.769488], [8.951331, 3.226186, 1.774513], [3.951298, 3.264557, 1.769133], [6.431386, 0.745862, 1.770579], [2.723945, 1.931523, 3.470702], [2.731999, 4.487775, 3.628545], [2.720165, 7.046044, 3.474734], [7.766827, -0.483877, 3.469606], [7.65218, 1.988476, 3.445571], [2.443747, 6.153375, 12.493953], [6.913709, -0.173349, 12.510146], [6.475718, 3.221586, 12.6589], [8.533423, 1.705868, 12.477894], [3.048884, 2.804082, 12.495596], [6.714176, 1.518772, 10.79937], [1.270106, 2.472405, 10.816895], [8.196863, 3.478917, 10.798585], [2.756657, 4.482492, 10.706227], [7.243516, -1.964397, 10.816456], [8.455759, 1.737788, 9.037764], [3.003484, 2.721824, 9.043785], [2.495682, 6.247535, 9.042932], [7.000557, -0.230992, 9.042172], [6.47598, 3.241852, 9.034636], [2.74955, 4.483767, 7.355345], [4.733994, 2.995848, 7.302861], [6.725406, 1.501904, 7.302857], [1.284911, 2.474235, 7.257481], [8.218871, 3.491253, 7.299936], [6.920106, -0.107537, 5.551182], [6.471114, 3.248039, 5.393247], [8.584594, 1.645874, 5.536923], [3.128014, 2.799795, 5.544168], [2.380282, 6.171954, 5.554082], [2.671906, -0.575201, 14.556466], [7.745055, 4.324861, 14.549261], [5.24229, -0.545199, 14.393792], [2.765545, 6.977926, 14.575206], [5.324719, 4.404181, 14.568987], [4.01532, 0.657943, 16.247409], [6.477037, -1.782831, 16.24703], [3.983853, 5.637485, 16.255784], [6.496363, 3.166937, 16.353318], [6.5118, 5.656043, 16.240449], [5.188159, 1.997811, 0.007878], [5.203151, 4.506771, 0.008465], [2.730513, -0.5037, 0.000645], [7.712203, 4.496156, 0.009909], [5.205967, -0.480035, 0.004903], [6.451553, 3.243032, 1.69814], [6.469503, 5.745868, 1.772838], [3.966749, 0.738256, 1.771864], [6.451712, -1.700798, 1.765433], [3.943739, 5.730433, 1.767787], [7.702241, 4.447119, 3.439121], [5.216069, -0.482396, 3.628451], [5.196435, 2.047828, 3.446156], [5.253056, 4.493913, 3.440434], [2.651757, -0.486364, 3.476321], [4.92862, 1.184681, 12.48894], [4.429709, 4.795378, 12.504799], [1.506243, 0.737367, 12.659244], [3.564696, -0.779354, 12.482533], [8.017412, 5.288132, 12.490696], [4.228628, 6.491221, 10.805605], [6.238548, 4.960424, 10.810242], [3.224211, 0.993299, 10.804786], [5.241706, -0.486532, 10.706256], [4.755661, 3.004052, 10.809864], [3.474086, -0.738661, 9.044426], [7.981073, 5.219454, 9.03732], [4.972483, 1.265598, 9.036634], [4.502802, 4.746256, 9.035741], [1.506699, 0.756979, 9.039644], [5.234938, -0.485373, 7.355119], [7.246172, -1.949563, 7.261752], [4.216777, 6.498796, 7.261537], [6.230132, 4.98653, 7.299726], [3.221945, 0.982418, 7.257823], [4.366692, 4.843981, 5.540312], [1.498924, 0.762066, 5.371943], [3.547117, -0.855653, 5.547738], [8.080486, 5.353144, 5.532823], [4.882232, 1.134585, 5.542988]]}}, {"cell": "Σ5(100) twist boundary with one Mo", "site": "in place of one Co, 0.3 Å from site 2, 12 neighbours at 2.42–2.98 Å and the next at 3.26", "energy_from_the_grain_eV": -0.184, "dft_version": "0.2.0", "k_mesh": [4, 4, 2], "energy_eV": -512980.81899561745, "stress_GPa": [[1.4705, -0.1746, -0.21], [-0.1746, 1.6984, 0.5448], [-0.21, 0.5448, -0.2667]], "total_site_moment_bohr_magnetons": 193.0, "start_made_by": "relaxation in the learned potential PET-OMat", "start_angstrom": {"symbols": ["Co", "Co", "Co", "Co", "Co", "Co", "Co", "Co", "Co", "Co", "Co", "Co", "Co", "Co", "Co", "Co", "Co", "Co", "Co", "Co", "Co", "Co", "Co", "Co", "Co", "Co", "Co", "Co", "Co", "Co", "Co", "Co", "Co", "Co", "Co", "Co", "Co", "Co", "Co", "Co", "Co", "Co", "Co", "Co", "Co", "Co", "Co", "Co", "Co", "Co", "Co", "Co", "Mo", "Co", "Co", "Co", "Co", "Co", "Co", "Co", "Co", "Co", "Co", "Co", "Co", "Co", "Co", "Co", "Co", "Co", "Co", "Co", "Co", "Co", "Co", "Co", "Co", "Co", "Co", "Co", "Co", "Co", "Co", "Co", "Co", "Co", "Co", "Co", "Co", "Co", "Co", "Co", "Co", "Co", "Co", "Co", "Co", "Co", "Co", "Co"], "cell": [[7.453895, -2.484632, 0.0], [2.484632, 7.453895, 0.0], [0.041411, -0.082821, 18.012229]], "positions": [[7.599586, 2.200297, 14.566984], [2.573285, 2.214407, 14.586377], [2.659751, 4.649327, 14.4674], [5.055711, 2.378254, 14.411978], [7.694221, -0.199191, 14.585846], [8.826401, 3.470577, 16.233448], [3.861697, 3.499645, 16.281788], [6.341947, 1.018316, 16.25882], [1.353618, 0.991535, 16.328165], [1.400923, 3.498996, 16.341254], [2.559, 7.283539, 0.031456], [7.522749, -0.145461, 0.028541], [7.542867, 2.342273, 0.028732], [2.584565, 2.313693, 0.027636], [2.588751, 4.82926, 0.029662], [1.304747, 1.072954, 1.755982], [1.348706, 3.588815, 1.714442], [8.800872, 3.573652, 1.825496], [3.814137, 3.562971, 1.785461], [6.279436, 1.103473, 1.811709], [2.473981, 2.30518, 3.475269], [2.614703, 4.72772, 3.564342], [2.518947, 7.357013, 3.632437], [7.573128, -0.082547, 3.448791], [7.58504, 2.33316, 3.479625], [2.684788, 5.92617, 12.483272], [7.060941, -0.599107, 12.445286], [6.604125, 3.001945, 12.572702], [8.650811, 1.339966, 12.615178], [3.239525, 2.404387, 12.448453], [6.903548, 1.20319, 10.805191], [1.413836, 2.17345, 10.762984], [8.379963, 3.148386, 10.813283], [2.879021, 4.146209, 10.741619], [7.401015, -2.295164, 10.717222], [8.609363, 1.425532, 9.014707], [3.146439, 2.398106, 9.010116], [2.664065, 5.889547, 9.015047], [7.118322, -0.542453, 9.018087], [6.661042, 2.928072, 9.01232], [2.878934, 4.148536, 7.283555], [4.919136, 2.671492, 7.332226], [6.894411, 1.190931, 7.2219], [1.404466, 2.176677, 7.259647], [8.372508, 3.140199, 7.221899], [7.050007, -0.628422, 5.565527], [6.586858, 3.005372, 5.476289], [8.631215, 1.347049, 5.406953], [3.23306, 2.402174, 5.589506], [2.688613, 5.933885, 5.56034], [2.582599, -0.224952, 14.580748], [7.467175, 4.634704, 14.577177], [5.166848, -0.330959, 14.427135], [2.502167, 7.298919, 14.421714], [5.137311, 4.846602, 14.59405], [3.875559, 1.014437, 16.241643], [6.34888, -1.504192, 16.304435], [3.812862, 5.994098, 16.248447], [6.303769, 3.47033, 16.32223], [6.343965, 5.983319, 16.353067], [5.045636, 2.320436, 0.022697], [5.027561, 4.825719, 0.031755], [2.571278, -0.138372, 0.024073], [7.546106, 4.789123, 0.023999], [5.076874, -0.141534, 0.01353], [6.272345, 3.556562, 1.756981], [6.316736, 6.074335, 1.707055], [3.833133, 1.090014, 1.817892], [6.297005, -1.407443, 1.778002], [3.794088, 6.074521, 1.819234], [7.442971, 4.793823, 3.473216], [5.099948, -0.239935, 3.560926], [5.002925, 2.384132, 3.632763], [5.091259, 4.886952, 3.45048], [2.620174, -0.150382, 3.478416], [5.168221, 0.970574, 12.41562], [4.564593, 4.338302, 12.472852], [1.621418, 0.531343, 12.588321], [3.62465, -1.13652, 12.580147], [8.192357, 4.915529, 12.45733], [4.391649, 6.158407, 10.803451], [6.378843, 4.652695, 10.772201], [3.388554, 0.657456, 10.802631], [5.357963, -0.821964, 10.744162], [4.916293, 2.685556, 10.69317], [3.635094, -1.063457, 9.016579], [8.118409, 4.882211, 9.015881], [5.151808, 0.920758, 9.017055], [4.631014, 4.430227, 9.012105], [1.683503, 0.438332, 9.012778], [5.363646, -0.8215, 7.28823], [7.399925, -2.296417, 7.330911], [4.408859, 6.162921, 7.217481], [6.375041, 4.663018, 7.259205], [3.404053, 0.654809, 7.225835], [4.566764, 4.341486, 5.566134], [1.618682, 0.521762, 5.475503], [3.663648, -1.134621, 5.407045], [8.200357, 4.887816, 5.587916], [5.174866, 0.962792, 5.561934]]}, "relaxed_by_dft_angstrom": {"symbols": ["Co", "Co", "Co", "Co", "Co", "Co", "Co", "Co", "Co", "Co", "Co", "Co", "Co", "Co", "Co", "Co", "Co", "Co", "Co", "Co", "Co", "Co", "Co", "Co", "Co", "Co", "Co", "Co", "Co", "Co", "Co", "Co", "Co", "Co", "Co", "Co", "Co", "Co", "Co", "Co", "Co", "Co", "Co", "Co", "Co", "Co", "Co", "Co", "Co", "Co", "Co", "Co", "Mo", "Co", "Co", "Co", "Co", "Co", "Co", "Co", "Co", "Co", "Co", "Co", "Co", "Co", "Co", "Co", "Co", "Co", "Co", "Co", "Co", "Co", "Co", "Co", "Co", "Co", "Co", "Co", "Co", "Co", "Co", "Co", "Co", "Co", "Co", "Co", "Co", "Co", "Co", "Co", "Co", "Co", "Co", "Co", "Co", "Co", "Co", "Co"], "cell": [[7.453895, -2.484632, 0.0], [2.484632, 7.453895, 0.0], [0.041411, -0.082821, 18.012229]], "positions": [[7.578641, 2.173877, 14.578435], [2.60545, 2.212601, 14.589775], [2.657941, 4.653251, 14.469872], [5.062465, 2.390705, 14.414306], [7.736115, -0.218381, 14.584214], [8.83125, 3.467912, 16.236417], [3.862169, 3.498577, 16.288225], [6.34792, 1.014633, 16.275392], [1.353605, 0.989767, 16.337905], [1.398334, 3.498512, 16.352832], [2.554168, 7.28476, 0.03849], [7.524682, -0.146865, 0.033128], [7.53934, 2.33675, 0.036015], [2.586777, 2.31572, 0.034645], [2.585184, 4.829837, 0.033759], [1.301771, 1.078463, 1.754107], [1.342628, 3.591762, 1.713695], [8.798434, 3.577966, 1.832337], [3.810086, 3.566789, 1.78724], [6.275324, 1.107557, 1.817462], [2.472889, 2.305721, 3.482531], [2.607839, 4.738232, 3.556074], [2.516931, 7.376617, 3.636852], [7.575899, -0.080144, 3.44892], [7.568787, 2.333523, 3.474664], [2.669715, 5.920558, 12.474993], [7.067822, -0.576905, 12.444447], [6.613298, 3.003116, 12.568302], [8.663112, 1.346357, 12.606024], [3.233454, 2.422135, 12.44531], [6.906484, 1.207462, 10.797385], [1.412521, 2.178592, 10.757586], [8.380505, 3.154748, 10.81177], [2.880349, 4.14901, 10.729015], [7.399918, -2.292527, 10.708003], [8.611236, 1.417952, 9.008855], [3.151361, 2.397291, 9.005433], [2.657061, 5.890084, 9.009257], [7.121719, -0.540028, 9.013457], [6.665219, 2.925822, 9.009592], [2.882254, 4.141625, 7.287209], [4.920699, 2.666519, 7.334033], [6.897809, 1.185514, 7.217362], [1.407397, 2.170588, 7.258625], [8.375568, 3.135022, 7.217859], [7.052178, -0.62632, 5.56268], [6.593094, 2.993452, 5.48313], [8.646238, 1.334353, 5.406937], [3.238693, 2.403054, 5.589714], [2.680185, 5.919295, 5.567038], [2.549375, -0.228528, 14.58547], [7.473393, 4.582336, 14.570641], [5.171867, -0.32639, 14.416614], [2.49964, 7.302493, 14.425202], [5.149185, 4.848844, 14.586834], [3.865089, 1.016205, 16.261076], [6.356074, -1.514965, 16.309666], [3.815671, 5.990714, 16.254223], [6.302342, 3.463542, 16.335084], [6.340538, 5.971087, 16.366859], [5.040056, 2.323351, 0.027446], [5.028078, 4.82751, 0.038379], [2.566209, -0.144745, 0.02888], [7.547718, 4.786347, 0.02676], [5.073625, -0.142374, 0.021226], [6.269278, 3.563589, 1.75355], [6.311283, 6.0764, 1.708312], [3.831058, 1.094024, 1.827787], [6.292942, -1.406673, 1.780247], [3.789922, 6.078319, 1.824201], [7.442095, 4.789804, 3.478692], [5.095492, -0.232987, 3.558198], [5.001692, 2.40428, 3.632372], [5.092954, 4.889473, 3.455377], [2.602852, -0.150054, 3.471446], [5.156261, 0.991347, 12.389664], [4.564996, 4.354943, 12.46678], [1.61581, 0.537886, 12.582944], [3.610516, -1.133579, 12.559406], [8.189337, 4.946052, 12.457296], [4.386295, 6.160475, 10.797951], [6.380035, 4.655832, 10.762233], [3.383381, 0.659653, 10.797917], [5.361731, -0.815317, 10.735863], [4.913038, 2.693377, 10.678031], [3.637472, -1.069462, 9.012805], [8.124985, 4.884551, 9.0124], [5.148294, 0.921073, 9.01467], [4.634913, 4.435931, 9.00637], [1.684297, 0.436839, 9.009688], [5.368018, -0.826504, 7.290927], [7.401413, -2.302429, 7.331994], [4.41159, 6.158626, 7.213013], [6.379506, 4.657509, 7.259238], [3.408039, 0.648091, 7.222371], [4.567684, 4.343689, 5.564944], [1.625878, 0.509563, 5.482564], [3.677495, -1.148541, 5.408666], [8.205824, 4.889915, 5.588267], [5.166403, 0.949728, 5.569239]]}}, {"cell": "Σ5(100) twist boundary with one Mo", "site": "in place of one Co, 0.1 Å from site 6, with like sites only 2.45 Å apart, 12 neighbours at 2.45–2.60 Å and the next at 3.45", "energy_from_the_grain_eV": -0.014, "dft_version": "0.2.0", "k_mesh": [4, 4, 2], "energy_eV": -512980.644874528, "stress_GPa": [[1.2619, -0.0195, 0.0758], [-0.0195, 1.2492, 0.1703], [0.0758, 0.1703, -0.3993]], "total_site_moment_bohr_magnetons": 192.53, "start_made_by": "relaxation in the learned potential PET-OMat", "start_angstrom": {"symbols": ["Co", "Co", "Co", "Co", "Co", "Co", "Co", "Co", "Co", "Co", "Co", "Co", "Co", "Co", "Co", "Co", "Co", "Co", "Co", "Co", "Co", "Co", "Co", "Co", "Co", "Co", "Co", "Co", "Co", "Co", "Co", "Co", "Co", "Co", "Co", "Co", "Co", "Co", "Co", "Co", "Co", "Co", "Co", "Co", "Co", "Co", "Co", "Co", "Co", "Co", "Co", "Co", "Co", "Co", "Co", "Mo", "Co", "Co", "Co", "Co", "Co", "Co", "Co", "Co", "Co", "Co", "Co", "Co", "Co", "Co", "Co", "Co", "Co", "Co", "Co", "Co", "Co", "Co", "Co", "Co", "Co", "Co", "Co", "Co", "Co", "Co", "Co", "Co", "Co", "Co", "Co", "Co", "Co", "Co", "Co", "Co", "Co", "Co", "Co", "Co"], "cell": [[7.453895, -2.484632, 0.0], [2.484632, 7.453895, 0.0], [0.041411, -0.082821, 18.012229]], "positions": [[7.559341, 2.338245, 14.567844], [2.376951, 2.378167, 14.499656], [2.531759, 4.790115, 14.526945], [5.027529, 2.44417, 14.356785], [7.482693, -0.033045, 14.579176], [8.732008, 3.610486, 16.239837], [3.747292, 3.633237, 16.258305], [6.268149, 1.125682, 16.25821], [1.199596, 1.119765, 16.264402], [1.300561, 3.603377, 16.358802], [2.450039, 7.418481, 0.026472], [7.414903, -0.04507, 0.026123], [7.438645, 2.455414, 0.027688], [2.464467, 2.436193, 0.046785], [2.487763, 4.946994, 0.030462], [1.199435, 1.194413, 1.785509], [1.230302, 3.689989, 1.707093], [8.69681, 3.695349, 1.820398], [3.712027, 3.666505, 1.804343], [6.182151, 1.220475, 1.795549], [2.373376, 2.423292, 3.502495], [2.476323, 4.844569, 3.507612], [2.468105, 7.439739, 3.656724], [7.434908, 0.048894, 3.480271], [7.510671, 2.435346, 3.480202], [2.819471, 5.843422, 12.494476], [7.176174, -0.745989, 12.460494], [6.69344, 2.875192, 12.501783], [8.716539, 1.276605, 12.635961], [3.335042, 2.272112, 12.454424], [7.003176, 1.077319, 10.797264], [1.51015, 2.078031, 10.770168], [8.492824, 3.032776, 10.805997], [2.989684, 4.035984, 10.779296], [7.495137, -2.417435, 10.688397], [8.72255, 1.316111, 9.018252], [3.245328, 2.292058, 9.018793], [2.775267, 5.765455, 9.018546], [7.219582, -0.653894, 9.01809], [6.765267, 2.815709, 9.01774], [2.987574, 4.036043, 7.2505], [5.006888, 2.549188, 7.351897], [7.00306, 1.078087, 7.243948], [1.509003, 2.078244, 7.259498], [8.488978, 3.031115, 7.233454], [7.181899, -0.751821, 5.576741], [6.669775, 2.875029, 5.545683], [8.706884, 1.289404, 5.395623], [3.325338, 2.26548, 5.569089], [2.822829, 5.845797, 5.54502], [2.52996, -0.168765, 14.537931], [7.346607, 4.774101, 14.532545], [5.050172, -0.28222, 14.47129], [2.460231, 7.403763, 14.389921], [4.988305, 4.931635, 14.581851], [3.775876, 1.120417, 16.197132], [6.205228, -1.387254, 16.265666], [3.73133, 6.137589, 16.257562], [6.198595, 3.563236, 16.288072], [6.235492, 6.039402, 16.349625], [4.961687, 2.45546, 0.05105], [4.922537, 4.923832, 0.031441], [2.444274, -0.03399, 0.041681], [7.436521, 4.891281, 0.02994], [4.985829, -0.056528, 0.048183], [6.173978, 3.677425, 1.798237], [6.199045, 6.16441, 1.697892], [3.727744, 1.207981, 1.793116], [6.198747, -1.310037, 1.809548], [3.689082, 6.193909, 1.802578], [7.341722, 4.912276, 3.511332], [4.957527, -0.121446, 3.496949], [4.948514, 2.467537, 3.648894], [4.949195, 5.021194, 3.47908], [2.544951, -0.044922, 3.471398], [5.297306, 0.868518, 12.489436], [4.694083, 4.21945, 12.460968], [1.706513, 0.407616, 12.501835], [3.738557, -1.22359, 12.634639], [8.295066, 4.763549, 12.460658], [4.515403, 6.049232, 10.795646], [6.478079, 4.557287, 10.772693], [3.518624, 0.544605, 10.806748], [5.470495, -0.934381, 10.775567], [5.015449, 2.550902, 10.686476], [3.751104, -1.16902, 9.018533], [8.213498, 4.777209, 9.017808], [5.258317, 0.795554, 9.018337], [4.735078, 4.31472, 9.018346], [1.794543, 0.332594, 9.018117], [5.470683, -0.932399, 7.250457], [7.492073, -2.418924, 7.353443], [4.519226, 6.048321, 7.243086], [6.476903, 4.563373, 7.260348], [3.520005, 0.548209, 7.232577], [4.697896, 4.218876, 5.574879], [1.702562, 0.38944, 5.541891], [3.738086, -1.19079, 5.393798], [8.294352, 4.748641, 5.574159], [5.30946, 0.875682, 5.538893]]}, "relaxed_by_dft_angstrom": {"symbols": ["Co", "Co", "Co", "Co", "Co", "Co", "Co", "Co", "Co", "Co", "Co", "Co", "Co", "Co", "Co", "Co", "Co", "Co", "Co", "Co", "Co", "Co", "Co", "Co", "Co", "Co", "Co", "Co", "Co", "Co", "Co", "Co", "Co", "Co", "Co", "Co", "Co", "Co", "Co", "Co", "Co", "Co", "Co", "Co", "Co", "Co", "Co", "Co", "Co", "Co", "Co", "Co", "Co", "Co", "Co", "Mo", "Co", "Co", "Co", "Co", "Co", "Co", "Co", "Co", "Co", "Co", "Co", "Co", "Co", "Co", "Co", "Co", "Co", "Co", "Co", "Co", "Co", "Co", "Co", "Co", "Co", "Co", "Co", "Co", "Co", "Co", "Co", "Co", "Co", "Co", "Co", "Co", "Co", "Co", "Co", "Co", "Co", "Co", "Co", "Co"], "cell": [[7.453895, -2.484632, 0.0], [2.484632, 7.453895, 0.0], [0.041411, -0.082821, 18.012229]], "positions": [[7.555316, 2.344039, 14.569349], [2.371777, 2.370241, 14.48064], [2.528774, 4.794532, 14.525216], [5.018037, 2.452223, 14.332527], [7.477672, -0.032069, 14.579297], [8.73401, 3.61757, 16.236672], [3.757191, 3.657125, 16.254195], [6.285408, 1.138017, 16.26602], [1.189388, 1.126454, 16.270226], [1.307936, 3.61019, 16.358293], [2.453373, 7.428453, 0.027895], [7.419819, -0.038021, 0.031891], [7.440477, 2.462089, 0.031268], [2.462229, 2.44977, 0.06072], [2.489236, 4.953743, 0.033364], [1.199107, 1.206149, 1.794357], [1.230325, 3.700256, 1.714557], [8.701631, 3.705196, 1.824641], [3.71698, 3.677912, 1.810782], [6.187654, 1.231212, 1.797283], [2.378087, 2.434124, 3.507841], [2.480983, 4.859489, 3.508892], [2.476779, 7.449788, 3.666123], [7.432972, 0.060734, 3.490146], [7.517121, 2.448602, 3.486126], [2.813869, 5.833204, 12.483421], [7.174912, -0.746942, 12.459359], [6.695208, 2.873099, 12.498833], [8.714122, 1.267662, 12.622559], [3.329707, 2.274005, 12.435428], [7.000314, 1.069797, 10.791103], [1.504467, 2.068748, 10.760933], [8.48929, 3.027225, 10.800664], [2.984702, 4.028088, 10.767409], [7.491251, -2.425036, 10.682181], [8.717576, 1.305488, 9.014191], [3.245367, 2.282494, 9.016546], [2.770696, 5.757159, 9.014945], [7.217916, -0.663273, 9.01321], [6.763599, 2.806327, 9.014695], [2.985006, 4.024241, 7.25296], [5.00173, 2.540512, 7.350956], [6.99895, 1.067895, 7.245305], [1.506893, 2.067129, 7.261078], [8.485622, 3.021642, 7.234091], [7.183683, -0.75683, 5.579446], [6.668424, 2.859761, 5.553781], [8.706392, 1.278235, 5.401109], [3.321091, 2.257617, 5.574799], [2.814016, 5.83204, 5.555509], [2.530407, -0.168061, 14.532151], [7.357941, 4.787281, 14.532968], [5.050414, -0.258923, 14.462587], [2.475532, 7.397501, 14.389187], [4.996265, 4.939289, 14.574283], [3.775686, 1.128698, 16.194226], [6.20706, -1.379251, 16.269006], [3.729679, 6.142131, 16.263347], [6.206366, 3.569332, 16.290515], [6.236483, 6.037172, 16.359684], [4.968261, 2.473686, 0.064233], [4.927003, 4.927724, 0.036324], [2.438513, -0.03476, 0.053943], [7.443937, 4.901056, 0.034998], [4.989373, -0.048423, 0.059838], [6.176894, 3.687987, 1.805638], [6.199486, 6.172233, 1.698922], [3.729395, 1.219227, 1.806087], [6.204475, -1.296593, 1.816511], [3.69484, 6.200735, 1.810448], [7.351094, 4.926227, 3.509308], [4.957842, -0.10601, 3.495298], [4.959378, 2.477499, 3.658826], [4.954983, 5.027932, 3.485493], [2.544519, -0.037778, 3.476929], [5.290835, 0.856483, 12.468158], [4.692568, 4.219255, 12.456592], [1.706194, 0.403182, 12.494879], [3.736039, -1.234426, 12.62881], [8.293905, 4.764202, 12.45553], [4.512004, 6.039855, 10.792475], [6.475608, 4.550773, 10.767604], [3.513992, 0.534564, 10.800201], [5.470584, -0.942862, 10.767866], [5.011847, 2.546481, 10.679801], [3.748252, -1.180987, 9.014351], [8.213819, 4.769646, 9.015201], [5.253134, 0.787914, 9.015637], [4.734911, 4.306538, 9.013449], [1.791409, 0.32068, 9.014128], [5.467936, -0.944203, 7.24944], [7.48643, -2.42862, 7.351555], [4.516837, 6.038356, 7.242362], [6.47451, 4.551768, 7.258618], [3.517056, 0.53633, 7.231735], [4.693713, 4.214347, 5.57526], [1.703744, 0.377333, 5.548364], [3.737279, -1.205603, 5.392264], [8.288137, 4.741305, 5.575702], [5.300517, 0.859437, 5.54751]]}}, {"cell": "Σ5(100) twist boundary with one Mo", "site": "interstitial, with the grains slid, 13 neighbours at 2.43–2.83 Å and the next at 3.15", "energy_from_the_grain_eV": 0.524, "dft_version": "0.2.0", "k_mesh": [4, 4, 2], "energy_eV": -518111.5852324668, "stress_GPa": [[-0.6629, -0.2144, -0.6012], [-0.2144, -0.8003, 0.2699], [-0.6012, 0.2699, -1.8698]], "total_site_moment_bohr_magnetons": 194.23, "start_made_by": "relaxation in the learned potential PET-OMat", "start_angstrom": {"symbols": ["Co", "Co", "Co", "Co", "Co", "Co", "Co", "Co", "Co", "Co", "Co", "Co", "Co", "Co", "Co", "Co", "Co", "Co", "Co", "Co", "Co", "Co", "Co", "Co", "Co", "Co", "Co", "Co", "Co", "Co", "Co", "Co", "Co", "Co", "Co", "Co", "Co", "Co", "Co", "Co", "Co", "Co", "Co", "Co", "Co", "Co", "Co", "Co", "Co", "Co", "Co", "Co", "Co", "Co", "Co", "Co", "Co", "Co", "Co", "Co", "Co", "Co", "Co", "Co", "Co", "Co", "Co", "Co", "Co", "Co", "Co", "Co", "Co", "Co", "Co", "Co", "Co", "Co", "Co", "Co", "Co", "Co", "Co", "Co", "Co", "Co", "Co", "Co", "Co", "Co", "Co", "Co", "Co", "Co", "Co", "Co", "Co", "Co", "Co", "Co", "Mo"], "cell": [[7.453895, -2.484632, 0.0], [2.484632, 7.453895, 0.0], [0.041411, -0.082821, 18.012229]], "positions": [[8.248054, 2.75723, 14.361933], [2.50439, 3.271405, 14.285081], [3.110478, 5.538361, 14.563939], [4.540947, 2.230678, 14.223293], [7.696036, 0.425453, 14.590179], [9.137448, 4.199655, 16.277599], [4.24871, 4.127666, 16.116118], [6.547916, 1.854107, 16.131986], [1.633527, 1.766581, 16.302498], [1.668624, 4.216729, 16.337093], [2.852355, 8.03372, 0.072182], [7.809566, 0.60624, 0.020417], [7.831561, 3.065687, 0.018647], [2.862495, 3.070331, 0.025472], [2.874462, 5.518985, 0.019848], [1.626931, 1.841575, 1.818735], [1.61627, 4.29672, 1.790558], [9.051875, 4.298352, 1.820744], [4.07608, 4.280499, 1.769632], [6.602943, 1.846148, 1.729825], [2.774485, 3.104941, 3.632472], [2.902353, 5.563831, 3.45845], [2.878447, 8.032289, 3.472169], [7.740359, 0.586618, 3.474706], [7.888323, 2.998116, 3.567444], [2.349747, 5.154325, 12.424665], [6.82394, -1.20116, 12.613791], [6.134343, 3.786875, 14.168539], [8.4807, 0.645077, 12.4003], [2.919836, 1.64515, 12.436212], [6.606397, 0.371653, 10.697712], [1.15264, 1.375384, 10.768833], [8.115672, 2.378186, 10.684596], [2.680191, 3.39936, 10.667176], [7.14676, -3.026378, 10.77651], [8.363432, 0.628948, 8.983734], [2.898746, 1.626377, 8.98463], [2.408323, 5.152058, 8.979879], [6.888392, -1.343414, 8.975568], [6.365821, 2.13778, 8.995646], [2.680851, 3.390086, 7.310845], [4.654489, 1.903271, 7.203737], [6.619468, 0.407224, 7.239963], [1.162028, 1.369237, 7.202696], [8.092822, 2.382334, 7.273229], [6.832119, -1.277941, 5.461628], [6.386429, 2.082384, 5.400981], [8.435693, 0.653882, 5.589427], [2.930758, 1.647883, 5.55085], [2.363499, 5.087909, 5.555679], [2.842618, 0.653014, 14.540535], [7.877195, 5.354413, 14.479967], [5.407363, 0.179206, 14.641961], [2.891595, 7.953891, 14.591883], [5.388949, 5.862794, 14.56886], [4.091419, 1.695901, 16.410667], [6.620297, -0.791075, 16.412044], [4.146347, 6.745658, 16.416827], [6.695376, 4.269262, 16.359936], [6.619952, 6.707287, 16.403743], [5.346674, 3.07319, 0.034059], [5.325326, 5.513104, 0.04253], [2.855184, 0.600465, 0.084738], [7.825929, 5.522621, 0.076375], [5.364642, 0.602569, 0.046086], [6.602281, 4.303348, 1.827929], [6.585119, 6.779915, 1.778262], [4.082615, 1.840821, 1.8237], [6.562745, -0.679097, 1.777539], [4.108517, 6.796516, 1.738312], [7.74664, 5.58708, 3.627928], [5.380488, 0.601634, 3.449449], [5.365787, 3.064623, 3.485511], [5.262495, 5.554642, 3.469317], [2.91358, 0.521308, 3.555405], [4.731036, 0.110785, 12.48713], [4.274947, 3.761306, 12.516416], [1.447046, -0.376494, 12.612207], [3.439318, -1.907493, 12.376997], [7.922432, 4.155141, 12.432551], [4.129585, 5.394926, 10.71597], [6.12902, 3.834247, 10.74859], [3.113398, -0.10633, 10.701545], [5.151884, -1.578651, 10.705657], [4.627615, 1.893737, 10.757611], [3.395396, -1.853194, 8.98898], [7.871504, 4.121995, 8.992756], [4.882778, 0.163644, 8.984959], [4.405197, 3.633393, 8.987694], [1.398054, -0.332489, 8.980045], [5.162041, -1.582192, 7.305352], [7.140581, -3.061203, 7.19332], [4.138712, 5.379798, 7.238056], [6.130935, 3.851225, 7.214889], [3.123726, -0.105645, 7.260569], [4.347107, 3.690934, 5.468917], [1.4198, -0.398736, 5.393772], [3.467398, -1.838584, 5.585551], [7.895856, 4.129344, 5.553821], [4.847007, 0.118121, 5.547818], [6.435183, 1.941548, 12.622875]]}, "relaxed_by_dft_angstrom": {"symbols": ["Co", "Co", "Co", "Co", "Co", "Co", "Co", "Co", "Co", "Co", "Co", "Co", "Co", "Co", "Co", "Co", "Co", "Co", "Co", "Co", "Co", "Co", "Co", "Co", "Co", "Co", "Co", "Co", "Co", "Co", "Co", "Co", "Co", "Co", "Co", "Co", "Co", "Co", "Co", "Co", "Co", "Co", "Co", "Co", "Co", "Co", "Co", "Co", "Co", "Co", "Co", "Co", "Co", "Co", "Co", "Co", "Co", "Co", "Co", "Co", "Co", "Co", "Co", "Co", "Co", "Co", "Co", "Co", "Co", "Co", "Co", "Co", "Co", "Co", "Co", "Co", "Co", "Co", "Co", "Co", "Co", "Co", "Co", "Co", "Co", "Co", "Co", "Co", "Co", "Co", "Co", "Co", "Co", "Co", "Co", "Co", "Co", "Co", "Co", "Co", "Mo"], "cell": [[7.453895, -2.484632, 0.0], [2.484632, 7.453895, 0.0], [0.041411, -0.082821, 18.012229]], "positions": [[8.220351, 2.830828, 14.401643], [2.504119, 3.324788, 14.267651], [3.202069, 5.554755, 14.538526], [4.5152, 2.280782, 14.27992], [7.704771, 0.382024, 14.577439], [9.171608, 4.18422, 16.286147], [4.280003, 4.164938, 16.138977], [6.562992, 1.863093, 16.124734], [1.612731, 1.789651, 16.334229], [1.695752, 4.221786, 16.316057], [2.858729, 8.049677, 0.076323], [7.804464, 0.614281, 0.029118], [7.847023, 3.066779, 0.026933], [2.858193, 3.097134, 0.046598], [2.878455, 5.542897, 0.031329], [1.627816, 1.859838, 1.82463], [1.615905, 4.311716, 1.786944], [9.05119, 4.314224, 1.826168], [4.084252, 4.299228, 1.768307], [6.598213, 1.866753, 1.718132], [2.795199, 3.138028, 3.63388], [2.89525, 5.624852, 3.457825], [2.892932, 8.051997, 3.467732], [7.725885, 0.57559, 3.47608], [7.867487, 2.991391, 3.554616], [2.316591, 5.141849, 12.430364], [6.846156, -1.209629, 12.605857], [6.085428, 3.846507, 14.13426], [8.490863, 0.629614, 12.38121], [2.934828, 1.665615, 12.410391], [6.59726, 0.349591, 10.714096], [1.15123, 1.362276, 10.768213], [8.109882, 2.36018, 10.683861], [2.66914, 3.383531, 10.64391], [7.138905, -3.045497, 10.773873], [8.359366, 0.603664, 8.98183], [2.900784, 1.611916, 8.975574], [2.388792, 5.137641, 8.971699], [6.89544, -1.358324, 8.971729], [6.366043, 2.095873, 8.983099], [2.676034, 3.364969, 7.31752], [4.657822, 1.875006, 7.19383], [6.619941, 0.378033, 7.23364], [1.165399, 1.343673, 7.200492], [8.096289, 2.354852, 7.269396], [6.841059, -1.285319, 5.471255], [6.418247, 2.035196, 5.397239], [8.456126, 0.611029, 5.584786], [2.926423, 1.65416, 5.557997], [2.331407, 5.038303, 5.546433], [2.75393, 0.764226, 14.565431], [7.916196, 5.394716, 14.485704], [5.365988, 0.242758, 14.675081], [2.876668, 7.926909, 14.616452], [5.503251, 5.990033, 14.544042], [4.066767, 1.716427, 16.430378], [6.609475, -0.791428, 16.410509], [4.1702, 6.751889, 16.41965], [6.746683, 4.286773, 16.312978], [6.622964, 6.735776, 16.432315], [5.367789, 3.096195, 0.025136], [5.350875, 5.519197, 0.055177], [2.851849, 0.60949, 0.108761], [7.838358, 5.536482, 0.085455], [5.351066, 0.626522, 0.053347], [6.606044, 4.314784, 1.824686], [6.585276, 6.790738, 1.777999], [4.087291, 1.86501, 1.819027], [6.55914, -0.658483, 1.775823], [4.107131, 6.808318, 1.728821], [7.7626, 5.618677, 3.631167], [5.374066, 0.664096, 3.44954], [5.380283, 3.084597, 3.486049], [5.246729, 5.540386, 3.473766], [2.894031, 0.512751, 3.542985], [4.648516, 0.017557, 12.540397], [4.262827, 3.739644, 12.450226], [1.470666, -0.386419, 12.616028], [3.396484, -1.956981, 12.343989], [7.896646, 4.174235, 12.432793], [4.116628, 5.38389, 10.703761], [6.122244, 3.804977, 10.727146], [3.110933, -0.118189, 10.694038], [5.138256, -1.594051, 10.699843], [4.629328, 1.86005, 10.741208], [3.393175, -1.87721, 8.983163], [7.876295, 4.111037, 8.989157], [4.872171, 0.138746, 8.978881], [4.411474, 3.613998, 8.980302], [1.396494, -0.362294, 8.971092], [5.160475, -1.608066, 7.311439], [7.141318, -3.08571, 7.186685], [4.136531, 5.356452, 7.237831], [6.136467, 3.824155, 7.215951], [3.128972, -0.135351, 7.260395], [4.357172, 3.684522, 5.485163], [1.453096, -0.443311, 5.393598], [3.484399, -1.882797, 5.583215], [7.891516, 4.133015, 5.561632], [4.810094, 0.065784, 5.537926], [6.40755, 1.910153, 12.696829]]}}], "run_times": ["r²SCAN equation of state in the DFT code (1 atoms): 20 s on 16 vCPUs (Intel Xeon).", "vibrations with the learned potential PET-OMat (108 atoms): 93 s on 16 vCPUs (AMD EPYC).", "search for sites, and vibrations, with the learned potential PET-OMat, 4 runs (88 to 108 atoms): 78 to 348 s each on 16 vCPUs (AMD EPYC).", "r²SCAN relaxation, 2 runs (108 atoms): 507 to 1,543 s each on 16 vCPUs (AMD EPYC, Intel Xeon).", "search for the boundary's structure with the learned potential PET-OMat, 3 runs (88 to 100 atoms): 51 to 63 s each on 16 vCPUs (AMD EPYC).", "r²SCAN relaxation, 13 runs (88 to 101 atoms): 666 to 3,568 s each on 60 vCPUs (AMD EPYC, Intel Xeon)."]}